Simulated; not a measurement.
{"material": "Ge in Ta at 650 K", "family": "solutes at the grain boundaries of liners, plugs and other chip metals", "design": {"metal": "Ta", "solute": "Ge", "kelvin": 650}, "subject": "A solute's segregation to high-angle grain boundaries of a metal", "method": "The DFT code: r²SCAN with PAW at 420 eV and Gaussian smearing of 0.2 eV, extrapolated to none, with spin where the host is Co, and a starting spin on solutes that may keep one. One solute lies in a crystal of 96 to 128 atoms, or at one of three high-angle boundaries in a periodic bicrystal of 80 to 112. The learned potential PET-OMat (or PET-MAD, for Ti, and for O and F in Co, Mo and W) picks up to four sites at each, and DFT relaxes them. The boundaries' widths, the harmonic vibrations and the thermal expansion come from such a potential. White and Coghlan's isotherm combines the sites. Each energy is corrected, from DFT's stress, for the strain that the cell would release if the grain could swell or the boundary widen. The boundary's stiffness is the potential's.", "check_against_measurements": {"summary": "No usable free energy of one solute was found measured in any of these metals, so the checks are on others. On fourteen pairs in Cu, Ni, Al, Pt and Nb, the change between two solutes was 0.28 eV off, against 0.46 for predicting no change, and on ten in Fe it was 0.55 against 0.35, mostly since P and S were 1.1 and 0.7 eV too strong, with nearly every large change in the right direction. The measured values were about 0.6 of ours, so the error grows with the strength. Four pairs in hcp metals were checked, which is too few for a verdict. Ca and Y in Mg (−0.37 and −0.25 eV) were near the −0.32 and −0.27 that we derived from single boundaries' profiles (Mouhib 2024, whose own value from the peak is about −0.16, and Robson 2016). Co and Cr in Zr were too strong by 1.2 and 0.5 eV, against tracer diffusion's −0.07 and 0 (Corvalán Moya 2007), and the cause is unchecked. In an as-grown Ru film, which needn't be at equilibrium, one impurity that segregates in our calculation wasn't enriched at the boundaries (Wang and co-workers). Nothing checks the deepest site or the added volume, and the clean boundaries' energies, which the reports print, failed a check against hot metals, by threefold in W and Mo.", "properties": {"free energy of segregation to the boundaries": {"bar": "unchecked", "least_change_taken_as_resolved": "0.7 eV"}}, "failed": {"a clean boundary's energy": "an error in a change of 0.60 in the logarithm, against a bar of 0.30 and 0.50 for predicting no change"}}, "limits": "Three ordered boundaries stand for a polycrystal's. The sites fill independently, so solutes neither attract nor repel one another, beyond their own images 5 to 10 Å away. Whether the solute would dissolve or precipitate isn't tested. A site is set aside if the boundary rebuilds around it and stays so without the solute. In the small cell one grain can slide about 1 Å towards a solute. Such sites are kept, and their number is rough. A solute with no preference comes out near −0.05 eV, since the sites that are counted can make several monolayers. The boundaries in Ti, hcp Co and Au include twins or other boundaries of low energy, since some that are more general rebuild in the potential. r²SCAN in the DFT code gives hcp Co a fault of −75 mJ/m², against a measured 27 (Korner 1983), and magnetises Pd, which is held nonmagnetic here. The causes are unchecked. A solute with spin starts from one state in each cell, and no lower one is sought. In test cells of non-magnetic metals, of which only Cu's had a grain boundary, other starts lowered none by more than 0.13 eV, except Co in Au (0.7 eV). At the twist boundaries of Ti and hcp Co, the k-mesh lacks some of the cell's symmetry along its long axis, which the DFT code may warn of. The effect wasn't measured.", "values": [{"property": "volume that one dissolved atom adds", "value": -3.065, "unit": "Å³"}, {"property": "free energy of segregation to the boundaries", "value": -1.172, "unit": "eV"}, {"property": "segregation energy at the deepest site that was calculated", "value": -1.9, "unit": "eV"}], "free_energy_of_segregation_eV_by_kelvin": {"400": -1.138, "500": -1.149, "600": -1.164, "700": -1.181, "800": -1.199, "900": -1.217}, "report": "Ta is bcc here, with a = 3.305 Å and a bulk modulus of 202 GPa.\nIn the grain, Ge (in place of one Ta, 14 neighbours at 2.87–3.31 Å and the next at 4.67) changes the volume by -3.06 Å³, or -17% of one Ta atom's. The learned potential PET-OMat relaxed that cell, and r²SCAN relaxed it further.\nThe energy to move one Ge from the grain to each site, without vibrations, so that a negative one attracts it. The learned potential PET-OMat picked and first relaxed these sites, and r²SCAN in the DFT code relaxed them further wherever its forces asked for that. A site's number names a place in that clean boundary, and is the same for every solute in this metal. Its count can take in other sites that are nearly alike.\n  Σ11(332) tilt, clean 1.24 J/m² at 0 K:\n    -1.15 eV, counted as 7.8 sites/nm² (in place of one Ta, with the grains slid, 12 neighbours at 2.61–3.26 Å and the next at 4.38)\n  Σ5(310) tilt, clean 1.55 J/m² at 0 K:\n    -1.90 eV, counted as 5.8 sites/nm² (interstitial, with the grains slid, 9 neighbours at 2.57–3.07 Å and the next at 3.86)\n    -1.03 eV, counted as 11.6 sites/nm² (in place of one Ta, 0.6 Å from site 2, 10 neighbours at 2.58–3.01 Å and the next at 3.83)\n  Σ5(210) tilt, clean 1.50 J/m² at 0 K:\n    -1.03 eV, counted as 4.1 sites/nm² (interstitial, 10 neighbours at 2.56–3.16 Å and the next at 4.09)\n    -0.96 eV, counted as 4.1 sites/nm² (in place of one Ta, 0.2 Å from site 2, 12 neighbours at 2.70–3.51 Å and the next at 4.39)\n    -0.86 eV, counted as 4.1 sites/nm² (in place of one Ta, with the grains slid, 12 neighbours at 2.68–3.31 Å and the next at 4.20)\nTo the three boundaries together, at 650 K and a quarter of a monolayer, the free energy of segregation is -1.17 eV. It would be -1.12 without the vibrations and thermal expansion, which are the learned potential's, on the structures that it relaxed.", "cells": [{"cell": "clean grain", "k_mesh": [4, 4, 4], "energy_eV": -1272872.4726593425, "stress_GPa": [[-0.051, 0.0, -0.0], [0.0, -0.051, 0.0], [-0.0, 0.0, -0.051]], "total_site_moment_bohr_magnetons": 0.0, "start_made_by": "the ideal lattice", "start_angstrom": {"symbols": ["Ta", "Ta", "Ta", "Ta", "Ta", "Ta", "Ta", "Ta", "Ta", "Ta", "Ta", "Ta", "Ta", "Ta", "Ta", "Ta", "Ta", "Ta", "Ta", "Ta", "Ta", "Ta", "Ta", "Ta", "Ta", "Ta", "Ta", "Ta", "Ta", "Ta", "Ta", "Ta", "Ta", "Ta", "Ta", "Ta", "Ta", "Ta", "Ta", "Ta", "Ta", "Ta", "Ta", "Ta", "Ta", "Ta", "Ta", "Ta", "Ta", "Ta", "Ta", "Ta", "Ta", "Ta", "Ta", "Ta", "Ta", "Ta", "Ta", "Ta", "Ta", "Ta", "Ta", "Ta", "Ta", "Ta", "Ta", "Ta", "Ta", "Ta", "Ta", "Ta", "Ta", "Ta", "Ta", "Ta", "Ta", "Ta", "Ta", "Ta", "Ta", "Ta", "Ta", "Ta", "Ta", "Ta", "Ta", "Ta", "Ta", "Ta", "Ta", "Ta", "Ta", "Ta", "Ta", "Ta", "Ta", "Ta", "Ta", "Ta", "Ta", "Ta", "Ta", "Ta", "Ta", "Ta", "Ta", "Ta", "Ta", "Ta", "Ta", "Ta", "Ta", "Ta", "Ta", "Ta", "Ta", "Ta", "Ta", "Ta", "Ta", "Ta", "Ta", "Ta", "Ta", "Ta", "Ta", "Ta"], "cell": [[13.2208, 0.0, 0.0], [0.0, 13.2208, 0.0], [0.0, 0.0, 13.2208]], "positions": [[0.0, 0.0, 0.0], [1.6526, 1.6526, 1.6526], [0.0, 0.0, 3.3052], [1.6526, 1.6526, 4.9578], [0.0, 0.0, 6.6104], [1.6526, 1.6526, 8.263], [0.0, 0.0, 9.9156], [1.6526, 1.6526, 11.5682], [0.0, 3.3052, 0.0], [1.6526, 4.9578, 1.6526], [0.0, 3.3052, 3.3052], [1.6526, 4.9578, 4.9578], [0.0, 3.3052, 6.6104], [1.6526, 4.9578, 8.263], [0.0, 3.3052, 9.9156], [1.6526, 4.9578, 11.5682], [0.0, 6.6104, 0.0], [1.6526, 8.263, 1.6526], [0.0, 6.6104, 3.3052], [1.6526, 8.263, 4.9578], [0.0, 6.6104, 6.6104], [1.6526, 8.263, 8.263], [0.0, 6.6104, 9.9156], [1.6526, 8.263, 11.5682], [0.0, 9.9156, 0.0], [1.6526, 11.5682, 1.6526], [0.0, 9.9156, 3.3052], [1.6526, 11.5682, 4.9578], [0.0, 9.9156, 6.6104], [1.6526, 11.5682, 8.263], [0.0, 9.9156, 9.9156], [1.6526, 11.5682, 11.5682], [3.3052, 0.0, 0.0], [4.9578, 1.6526, 1.6526], [3.3052, 0.0, 3.3052], [4.9578, 1.6526, 4.9578], [3.3052, 0.0, 6.6104], [4.9578, 1.6526, 8.263], [3.3052, 0.0, 9.9156], [4.9578, 1.6526, 11.5682], [3.3052, 3.3052, 0.0], [4.9578, 4.9578, 1.6526], [3.3052, 3.3052, 3.3052], [4.9578, 4.9578, 4.9578], [3.3052, 3.3052, 6.6104], [4.9578, 4.9578, 8.263], [3.3052, 3.3052, 9.9156], [4.9578, 4.9578, 11.5682], [3.3052, 6.6104, 0.0], [4.9578, 8.263, 1.6526], [3.3052, 6.6104, 3.3052], [4.9578, 8.263, 4.9578], [3.3052, 6.6104, 6.6104], [4.9578, 8.263, 8.263], [3.3052, 6.6104, 9.9156], [4.9578, 8.263, 11.5682], [3.3052, 9.9156, 0.0], [4.9578, 11.5682, 1.6526], [3.3052, 9.9156, 3.3052], [4.9578, 11.5682, 4.9578], [3.3052, 9.9156, 6.6104], [4.9578, 11.5682, 8.263], [3.3052, 9.9156, 9.9156], [4.9578, 11.5682, 11.5682], [6.6104, 0.0, 0.0], [8.263, 1.6526, 1.6526], [6.6104, 0.0, 3.3052], [8.263, 1.6526, 4.9578], [6.6104, 0.0, 6.6104], [8.263, 1.6526, 8.263], [6.6104, 0.0, 9.9156], [8.263, 1.6526, 11.5682], [6.6104, 3.3052, 0.0], [8.263, 4.9578, 1.6526], [6.6104, 3.3052, 3.3052], [8.263, 4.9578, 4.9578], [6.6104, 3.3052, 6.6104], [8.263, 4.9578, 8.263], [6.6104, 3.3052, 9.9156], [8.263, 4.9578, 11.5682], [6.6104, 6.6104, 0.0], [8.263, 8.263, 1.6526], [6.6104, 6.6104, 3.3052], [8.263, 8.263, 4.9578], [6.6104, 6.6104, 6.6104], [8.263, 8.263, 8.263], [6.6104, 6.6104, 9.9156], [8.263, 8.263, 11.5682], [6.6104, 9.9156, 0.0], [8.263, 11.5682, 1.6526], [6.6104, 9.9156, 3.3052], [8.263, 11.5682, 4.9578], [6.6104, 9.9156, 6.6104], [8.263, 11.5682, 8.263], [6.6104, 9.9156, 9.9156], [8.263, 11.5682, 11.5682], [9.9156, 0.0, 0.0], [11.5682, 1.6526, 1.6526], [9.9156, 0.0, 3.3052], [11.5682, 1.6526, 4.9578], [9.9156, 0.0, 6.6104], [11.5682, 1.6526, 8.263], [9.9156, 0.0, 9.9156], [11.5682, 1.6526, 11.5682], [9.9156, 3.3052, 0.0], [11.5682, 4.9578, 1.6526], [9.9156, 3.3052, 3.3052], [11.5682, 4.9578, 4.9578], [9.9156, 3.3052, 6.6104], [11.5682, 4.9578, 8.263], [9.9156, 3.3052, 9.9156], [11.5682, 4.9578, 11.5682], [9.9156, 6.6104, 0.0], [11.5682, 8.263, 1.6526], [9.9156, 6.6104, 3.3052], [11.5682, 8.263, 4.9578], [9.9156, 6.6104, 6.6104], [11.5682, 8.263, 8.263], [9.9156, 6.6104, 9.9156], [11.5682, 8.263, 11.5682], [9.9156, 9.9156, 0.0], [11.5682, 11.5682, 1.6526], [9.9156, 9.9156, 3.3052], [11.5682, 11.5682, 4.9578], [9.9156, 9.9156, 6.6104], [11.5682, 11.5682, 8.263], [9.9156, 9.9156, 9.9156], [11.5682, 11.5682, 11.5682]]}, "relaxed_by_dft_angstrom": {"symbols": ["Ta", "Ta", "Ta", "Ta", "Ta", "Ta", "Ta", "Ta", "Ta", "Ta", "Ta", "Ta", "Ta", "Ta", "Ta", "Ta", "Ta", "Ta", "Ta", "Ta", "Ta", "Ta", "Ta", "Ta", "Ta", "Ta", "Ta", "Ta", "Ta", "Ta", "Ta", "Ta", "Ta", "Ta", "Ta", "Ta", "Ta", "Ta", "Ta", "Ta", "Ta", "Ta", "Ta", "Ta", "Ta", "Ta", "Ta", "Ta", "Ta", "Ta", "Ta", "Ta", "Ta", "Ta", "Ta", "Ta", "Ta", "Ta", "Ta", "Ta", "Ta", "Ta", "Ta", "Ta", "Ta", "Ta", "Ta", "Ta", "Ta", "Ta", "Ta", "Ta", "Ta", "Ta", "Ta", "Ta", "Ta", "Ta", "Ta", "Ta", "Ta", "Ta", "Ta", "Ta", "Ta", "Ta", "Ta", "Ta", "Ta", "Ta", "Ta", "Ta", "Ta", "Ta", "Ta", "Ta", "Ta", "Ta", "Ta", "Ta", "Ta", "Ta", "Ta", "Ta", "Ta", "Ta", "Ta", "Ta", "Ta", "Ta", "Ta", "Ta", "Ta", "Ta", "Ta", "Ta", "Ta", "Ta", "Ta", "Ta", "Ta", "Ta", "Ta", "Ta", "Ta", "Ta", "Ta", "Ta"], "cell": [[13.2208, 0.0, 0.0], [0.0, 13.2208, 0.0], [0.0, 0.0, 13.2208]], "positions": [[-0.0, -0.0, -0.0], [1.6526, 1.6526, 1.6526], [-0.0, -0.0, 3.3052], [1.6526, 1.6526, 4.9578], [-0.0, -0.0, 6.6104], [1.6526, 1.6526, 8.263], [-0.0, -0.0, 9.9156], [1.6526, 1.6526, 11.5682], [-0.0, 3.3052, -0.0], [1.6526, 4.9578, 1.6526], [-0.0, 3.3052, 3.3052], [1.6526, 4.9578, 4.9578], [-0.0, 3.3052, 6.6104], [1.6526, 4.9578, 8.263], [-0.0, 3.3052, 9.9156], [1.6526, 4.9578, 11.5682], [-0.0, 6.6104, -0.0], [1.6526, 8.263, 1.6526], [-0.0, 6.6104, 3.3052], [1.6526, 8.263, 4.9578], [-0.0, 6.6104, 6.6104], [1.6526, 8.263, 8.263], [-0.0, 6.6104, 9.9156], [1.6526, 8.263, 11.5682], [-0.0, 9.9156, -0.0], [1.6526, 11.5682, 1.6526], [-0.0, 9.9156, 3.3052], [1.6526, 11.5682, 4.9578], [-0.0, 9.9156, 6.6104], [1.6526, 11.5682, 8.263], [-0.0, 9.9156, 9.9156], [1.6526, 11.5682, 11.5682], [3.3052, -0.0, -0.0], [4.9578, 1.6526, 1.6526], [3.3052, -0.0, 3.3052], [4.9578, 1.6526, 4.9578], [3.3052, -0.0, 6.6104], [4.9578, 1.6526, 8.263], [3.3052, -0.0, 9.9156], [4.9578, 1.6526, 11.5682], [3.3052, 3.3052, -0.0], [4.9578, 4.9578, 1.6526], [3.3052, 3.3052, 3.3052], [4.9578, 4.9578, 4.9578], [3.3052, 3.3052, 6.6104], [4.9578, 4.9578, 8.263], [3.3052, 3.3052, 9.9156], [4.9578, 4.9578, 11.5682], [3.3052, 6.6104, -0.0], [4.9578, 8.263, 1.6526], [3.3052, 6.6104, 3.3052], [4.9578, 8.263, 4.9578], [3.3052, 6.6104, 6.6104], [4.9578, 8.263, 8.263], [3.3052, 6.6104, 9.9156], [4.9578, 8.263, 11.5682], [3.3052, 9.9156, -0.0], [4.9578, 11.5682, 1.6526], [3.3052, 9.9156, 3.3052], [4.9578, 11.5682, 4.9578], [3.3052, 9.9156, 6.6104], [4.9578, 11.5682, 8.263], [3.3052, 9.9156, 9.9156], [4.9578, 11.5682, 11.5682], [6.6104, -0.0, -0.0], [8.263, 1.6526, 1.6526], [6.6104, -0.0, 3.3052], [8.263, 1.6526, 4.9578], [6.6104, -0.0, 6.6104], [8.263, 1.6526, 8.263], [6.6104, -0.0, 9.9156], [8.263, 1.6526, 11.5682], [6.6104, 3.3052, -0.0], [8.263, 4.9578, 1.6526], [6.6104, 3.3052, 3.3052], [8.263, 4.9578, 4.9578], [6.6104, 3.3052, 6.6104], [8.263, 4.9578, 8.263], [6.6104, 3.3052, 9.9156], [8.263, 4.9578, 11.5682], [6.6104, 6.6104, -0.0], [8.263, 8.263, 1.6526], [6.6104, 6.6104, 3.3052], [8.263, 8.263, 4.9578], [6.6104, 6.6104, 6.6104], [8.263, 8.263, 8.263], [6.6104, 6.6104, 9.9156], [8.263, 8.263, 11.5682], [6.6104, 9.9156, -0.0], [8.263, 11.5682, 1.6526], [6.6104, 9.9156, 3.3052], [8.263, 11.5682, 4.9578], [6.6104, 9.9156, 6.6104], [8.263, 11.5682, 8.263], [6.6104, 9.9156, 9.9156], [8.263, 11.5682, 11.5682], [9.9156, -0.0, -0.0], [11.5682, 1.6526, 1.6526], [9.9156, -0.0, 3.3052], [11.5682, 1.6526, 4.9578], [9.9156, -0.0, 6.6104], [11.5682, 1.6526, 8.263], [9.9156, -0.0, 9.9156], [11.5682, 1.6526, 11.5682], [9.9156, 3.3052, -0.0], [11.5682, 4.9578, 1.6526], [9.9156, 3.3052, 3.3052], [11.5682, 4.9578, 4.9578], [9.9156, 3.3052, 6.6104], [11.5682, 4.9578, 8.263], [9.9156, 3.3052, 9.9156], [11.5682, 4.9578, 11.5682], [9.9156, 6.6104, -0.0], [11.5682, 8.263, 1.6526], [9.9156, 6.6104, 3.3052], [11.5682, 8.263, 4.9578], [9.9156, 6.6104, 6.6104], [11.5682, 8.263, 8.263], [9.9156, 6.6104, 9.9156], [11.5682, 8.263, 11.5682], [9.9156, 9.9156, -0.0], [11.5682, 11.5682, 1.6526], [9.9156, 9.9156, 3.3052], [11.5682, 11.5682, 4.9578], [9.9156, 9.9156, 6.6104], [11.5682, 11.5682, 8.263], [9.9156, 9.9156, 9.9156], [11.5682, 11.5682, 11.5682]]}}, {"cell": "grain with one Ge", "site": "in place of one Ta, 14 neighbours at 2.87–3.31 Å and the next at 4.67", "energy_from_the_grain_eV": 0.0, "k_mesh": [4, 4, 4], "energy_eV": -1267231.4995255994, "stress_GPa": [[0.2173, -0.0, -0.0], [-0.0, 0.2173, -0.0], [-0.0, -0.0, 0.2173]], "total_site_moment_bohr_magnetons": 0.0, "start_made_by": "relaxation in the learned potential PET-OMat", "start_angstrom": {"symbols": ["Ge", "Ta", "Ta", "Ta", "Ta", "Ta", "Ta", "Ta", "Ta", "Ta", "Ta", "Ta", "Ta", "Ta", "Ta", "Ta", "Ta", "Ta", "Ta", "Ta", "Ta", "Ta", "Ta", "Ta", "Ta", "Ta", "Ta", "Ta", "Ta", "Ta", "Ta", "Ta", "Ta", "Ta", "Ta", "Ta", "Ta", "Ta", "Ta", "Ta", "Ta", "Ta", "Ta", "Ta", "Ta", "Ta", "Ta", "Ta", "Ta", "Ta", "Ta", "Ta", "Ta", "Ta", "Ta", "Ta", "Ta", "Ta", "Ta", "Ta", "Ta", "Ta", "Ta", "Ta", "Ta", "Ta", "Ta", "Ta", "Ta", "Ta", "Ta", "Ta", "Ta", "Ta", "Ta", "Ta", "Ta", "Ta", "Ta", "Ta", "Ta", "Ta", "Ta", "Ta", "Ta", "Ta", "Ta", "Ta", "Ta", "Ta", "Ta", "Ta", "Ta", "Ta", "Ta", "Ta", "Ta", "Ta", "Ta", "Ta", "Ta", "Ta", "Ta", "Ta", "Ta", "Ta", "Ta", "Ta", "Ta", "Ta", "Ta", "Ta", "Ta", "Ta", "Ta", "Ta", "Ta", "Ta", "Ta", "Ta", "Ta", "Ta", "Ta", "Ta", "Ta", "Ta", "Ta", "Ta"], "cell": [[13.2208, 0.0, 0.0], [0.0, 13.2208, 0.0], [0.0, 0.0, 13.2208]], "positions": [[0.000457, 0.001355, 0.004553], [1.655449, 1.656347, 1.659544], [0.000457, 0.001355, 3.315225], [1.650108, 1.651006, 4.947325], [0.000457, 0.001355, 6.614953], [1.650108, 1.651006, 8.282581], [0.000457, 0.001355, 9.914681], [1.655449, 1.656347, 11.570361], [0.000457, 3.312027, 0.004553], [1.650108, 4.944127, 1.654203], [0.000457, 3.30256, 3.305758], [1.65164, 4.960285, 4.963482], [0.000457, 3.29955, 6.614953], [1.65164, 4.960285, 8.266423], [0.000457, 3.30256, 9.924148], [1.650108, 4.944127, 11.575702], [0.000457, 6.611755, 0.004553], [1.650108, 8.279384, 1.654203], [0.000457, 6.611755, 3.302748], [1.65164, 8.263226, 4.963482], [0.000457, 6.611755, 6.614953], [1.65164, 8.263226, 8.266423], [0.000457, 6.611755, 9.927158], [1.650108, 8.279384, 11.575702], [0.000457, 9.911484, 0.004553], [1.655449, 11.567164, 1.659544], [0.000457, 9.920951, 3.305758], [1.650108, 11.572505, 4.947325], [0.000457, 9.923961, 6.614953], [1.650108, 11.572505, 8.282581], [0.000457, 9.920951, 9.924148], [1.655449, 11.567164, 11.570361], [3.311129, 0.001355, 0.004553], [4.943229, 1.651006, 1.654203], [3.301662, 0.001355, 3.305758], [4.959387, 1.652538, 4.963482], [3.298652, 0.001355, 6.614953], [4.959387, 1.652538, 8.266423], [3.301662, 0.001355, 9.924148], [4.943229, 1.651006, 11.575702], [3.301662, 3.30256, 0.004553], [4.959387, 4.960285, 1.655735], [3.312622, 3.31352, 3.316717], [4.957349, 4.958247, 4.961444], [3.300219, 3.301117, 6.614953], [4.957349, 4.958247, 8.268461], [3.312622, 3.31352, 9.913188], [4.959387, 4.960285, 11.57417], [3.298652, 6.611755, 0.004553], [4.959387, 8.263226, 1.655735], [3.300219, 6.611755, 3.304315], [4.957349, 8.265264, 4.961444], [3.306111, 6.611755, 6.614953], [4.957349, 8.265264, 8.268461], [3.300219, 6.611755, 9.925591], [4.959387, 8.263226, 11.57417], [3.301662, 9.920951, 0.004553], [4.943229, 11.572505, 1.654203], [3.312622, 9.909991, 3.316717], [4.959387, 11.570973, 4.963482], [3.300219, 9.922394, 6.614953], [4.959387, 11.570973, 8.266423], [3.312622, 9.909991, 9.913188], [4.943229, 11.572505, 11.575702], [6.610857, 0.001355, 0.004553], [8.278486, 1.651006, 1.654203], [6.610857, 0.001355, 3.302748], [8.262328, 1.652538, 4.963482], [6.610857, 0.001355, 6.614953], [8.262328, 1.652538, 8.266423], [6.610857, 0.001355, 9.927158], [8.278486, 1.651006, 11.575702], [6.610857, 3.29955, 0.004553], [8.262328, 4.960285, 1.655735], [6.610857, 3.301117, 3.304315], [8.264366, 4.958247, 4.961444], [6.610857, 3.307009, 6.614953], [8.264366, 4.958247, 8.268461], [6.610857, 3.301117, 9.925591], [8.262328, 4.960285, 11.57417], [6.610857, 6.611755, 0.004553], [8.262328, 8.263226, 1.655735], [6.610857, 6.611755, 3.310206], [8.264366, 8.265264, 4.961444], [6.610857, 6.611755, 6.614953], [8.264366, 8.265264, 8.268461], [6.610857, 6.611755, 9.919699], [8.262328, 8.263226, 11.57417], [6.610857, 9.923961, 0.004553], [8.278486, 11.572505, 1.654203], [6.610857, 9.922394, 3.304315], [8.262328, 11.570973, 4.963482], [6.610857, 9.916502, 6.614953], [8.262328, 11.570973, 8.266423], [6.610857, 9.922394, 9.925591], [8.278486, 11.572505, 11.575702], [9.910586, 0.001355, 0.004553], [11.566266, 1.656347, 1.659544], [9.920052, 0.001355, 3.305758], [11.571607, 1.651006, 4.947325], [9.923062, 0.001355, 6.614953], [11.571607, 1.651006, 8.282581], [9.920052, 0.001355, 9.924148], [11.566266, 1.656347, 11.570361], [9.920052, 3.30256, 0.004553], [11.571607, 4.944127, 1.654203], [9.909093, 3.31352, 3.316717], [11.570075, 4.960285, 4.963482], [9.921496, 3.301117, 6.614953], [11.570075, 4.960285, 8.266423], [9.909093, 3.31352, 9.913188], [11.571607, 4.944127, 11.575702], [9.923062, 6.611755, 0.004553], [11.571607, 8.279384, 1.654203], [9.921496, 6.611755, 3.304315], [11.570075, 8.263226, 4.963482], [9.915604, 6.611755, 6.614953], [11.570075, 8.263226, 8.266423], [9.921496, 6.611755, 9.925591], [11.571607, 8.279384, 11.575702], [9.920052, 9.920951, 0.004553], [11.566266, 11.567164, 1.659544], [9.909093, 9.909991, 3.316717], [11.571607, 11.572505, 4.947325], [9.921496, 9.922394, 6.614953], [11.571607, 11.572505, 8.282581], [9.909093, 9.909991, 9.913188], [11.566266, 11.567164, 11.570361]]}, "relaxed_by_dft_angstrom": {"symbols": ["Ge", "Ta", "Ta", "Ta", "Ta", "Ta", "Ta", "Ta", "Ta", "Ta", "Ta", "Ta", "Ta", "Ta", "Ta", "Ta", "Ta", "Ta", "Ta", "Ta", "Ta", "Ta", "Ta", "Ta", "Ta", "Ta", "Ta", "Ta", "Ta", "Ta", "Ta", "Ta", "Ta", "Ta", "Ta", "Ta", "Ta", "Ta", "Ta", "Ta", "Ta", "Ta", "Ta", "Ta", "Ta", "Ta", "Ta", "Ta", "Ta", "Ta", "Ta", "Ta", "Ta", "Ta", "Ta", "Ta", "Ta", "Ta", "Ta", "Ta", "Ta", "Ta", "Ta", "Ta", "Ta", "Ta", "Ta", "Ta", "Ta", "Ta", "Ta", "Ta", "Ta", "Ta", "Ta", "Ta", "Ta", "Ta", "Ta", "Ta", "Ta", "Ta", "Ta", "Ta", "Ta", "Ta", "Ta", "Ta", "Ta", "Ta", "Ta", "Ta", "Ta", "Ta", "Ta", "Ta", "Ta", "Ta", "Ta", "Ta", "Ta", "Ta", "Ta", "Ta", "Ta", "Ta", "Ta", "Ta", "Ta", "Ta", "Ta", "Ta", "Ta", "Ta", "Ta", "Ta", "Ta", "Ta", "Ta", "Ta", "Ta", "Ta", "Ta", "Ta", "Ta", "Ta", "Ta", "Ta"], "cell": [[13.2208, 0.0, 0.0], [0.0, 13.2208, 0.0], [0.0, 0.0, 13.2208]], "positions": [[0.000457, 0.001355, 0.004553], [1.657022, 1.65792, 1.661117], [0.000457, 0.001355, 3.31743], [1.650219, 1.651117, 4.950678], [0.000457, 0.001355, 6.614953], [1.650219, 1.651117, 8.279228], [0.000457, 0.001355, 9.912475], [1.657022, 1.65792, 11.568788], [0.000457, 3.314233, 0.004553], [1.650219, 4.94748, 1.654314], [0.000457, 3.301193, 3.30439], [1.650613, 4.95848, 4.961678], [0.000457, 3.300809, 6.614953], [1.650613, 4.95848, 8.268228], [0.000457, 3.301193, 9.925515], [1.650219, 4.94748, 11.575591], [0.000457, 6.611755, 0.004553], [1.650219, 8.276031, 1.654314], [0.000457, 6.611755, 3.304006], [1.650613, 8.26503, 4.961678], [0.000457, 6.611755, 6.614953], [1.650613, 8.26503, 8.268228], [0.000457, 6.611755, 9.925899], [1.650219, 8.276031, 11.575591], [0.000457, 9.909278, 0.004553], [1.657022, 11.565591, 1.661117], [0.000457, 9.922318, 3.30439], [1.650219, 11.572394, 4.950678], [0.000457, 9.922702, 6.614953], [1.650219, 11.572394, 8.279228], [0.000457, 9.922318, 9.925515], [1.657022, 11.565591, 11.568788], [3.313335, 0.001355, 0.004553], [4.946582, 1.651117, 1.654314], [3.300295, 0.001355, 3.30439], [4.957582, 1.651511, 4.961678], [3.299911, 0.001355, 6.614953], [4.957582, 1.651511, 8.268228], [3.300295, 0.001355, 9.925515], [4.946582, 1.651117, 11.575591], [3.300295, 3.301193, 0.004553], [4.957582, 4.95848, 1.654709], [3.310189, 3.311088, 3.314285], [4.957528, 4.958426, 4.961623], [3.296518, 3.297416, 6.614953], [4.957528, 4.958426, 8.268282], [3.310189, 3.311088, 9.915621], [4.957582, 4.95848, 11.575197], [3.299911, 6.611755, 0.004553], [4.957582, 8.26503, 1.654709], [3.296518, 6.611755, 3.300614], [4.957528, 8.265085, 4.961623], [3.311959, 6.611755, 6.614953], [4.957528, 8.265085, 8.268282], [3.296518, 6.611755, 9.929292], [4.957582, 8.26503, 11.575197], [3.300295, 9.922318, 0.004553], [4.946582, 11.572394, 1.654314], [3.310189, 9.912423, 3.314285], [4.957582, 11.571999, 4.961678], [3.296518, 9.926094, 6.614953], [4.957582, 11.571999, 8.268228], [3.310189, 9.912423, 9.915621], [4.946582, 11.572394, 11.575591], [6.610857, 0.001355, 0.004553], [8.275132, 1.651117, 1.654314], [6.610857, 0.001355, 3.304006], [8.264132, 1.651511, 4.961678], [6.610857, 0.001355, 6.614953], [8.264132, 1.651511, 8.268228], [6.610857, 0.001355, 9.925899], [8.275132, 1.651117, 11.575591], [6.610857, 3.300809, 0.004553], [8.264132, 4.95848, 1.654709], [6.610857, 3.297416, 3.300614], [8.264187, 4.958426, 4.961623], [6.610857, 3.312858, 6.614953], [8.264187, 4.958426, 8.268282], [6.610857, 3.297416, 9.929292], [8.264132, 4.95848, 11.575197], [6.610857, 6.611755, 0.004553], [8.264132, 8.26503, 1.654709], [6.610857, 6.611755, 3.316055], [8.264187, 8.265085, 4.961623], [6.610857, 6.611755, 6.614953], [8.264187, 8.265085, 8.268282], [6.610857, 6.611755, 9.913851], [8.264132, 8.26503, 11.575197], [6.610857, 9.922702, 0.004553], [8.275132, 11.572394, 1.654314], [6.610857, 9.926094, 3.300614], [8.264132, 11.571999, 4.961678], [6.610857, 9.910653, 6.614953], [8.264132, 11.571999, 8.268228], [6.610857, 9.926094, 9.929292], [8.275132, 11.572394, 11.575591], [9.90838, 0.001355, 0.004553], [11.564693, 1.65792, 1.661117], [9.92142, 0.001355, 3.30439], [11.571496, 1.651117, 4.950678], [9.921804, 0.001355, 6.614953], [11.571496, 1.651117, 8.279228], [9.92142, 0.001355, 9.925515], [11.564693, 1.65792, 11.568788], [9.92142, 3.301193, 0.004553], [11.571496, 4.94748, 1.654314], [9.911525, 3.311088, 3.314285], [11.571101, 4.95848, 4.961678], [9.925196, 3.297416, 6.614953], [11.571101, 4.95848, 8.268228], [9.911525, 3.311088, 9.915621], [11.571496, 4.94748, 11.575591], [9.921804, 6.611755, 0.004553], [11.571496, 8.276031, 1.654314], [9.925196, 6.611755, 3.300614], [11.571101, 8.26503, 4.961678], [9.909755, 6.611755, 6.614953], [11.571101, 8.26503, 8.268228], [9.925196, 6.611755, 9.929292], [11.571496, 8.276031, 11.575591], [9.92142, 9.922318, 0.004553], [11.564693, 11.565591, 1.661117], [9.911525, 9.912423, 3.314285], [11.571496, 11.572394, 4.950678], [9.925196, 9.926094, 6.614953], [11.571496, 11.572394, 8.279228], [9.911525, 9.912423, 9.915621], [11.564693, 11.565591, 11.568788]]}}, {"cell": "clean Σ11(332) tilt boundary", "k_mesh": [4, 6, 1], "energy_eV": -795537.3763485311, "stress_GPa": [[-1.1712, 0.0, -0.0], [0.0, -0.2354, -0.0], [-0.0, -0.0, 0.5971]], "total_site_moment_bohr_magnetons": 0.0, "start_made_by": "relaxation in the learned potential PET-OMat", "start_angstrom": {"symbols": ["Ta", "Ta", "Ta", "Ta", "Ta", "Ta", "Ta", "Ta", "Ta", "Ta", "Ta", "Ta", "Ta", "Ta", "Ta", "Ta", "Ta", "Ta", "Ta", "Ta", "Ta", "Ta", "Ta", "Ta", "Ta", "Ta", "Ta", "Ta", "Ta", "Ta", "Ta", "Ta", "Ta", "Ta", "Ta", "Ta", "Ta", "Ta", "Ta", "Ta", "Ta", "Ta", "Ta", "Ta", "Ta", "Ta", "Ta", "Ta", "Ta", "Ta", "Ta", "Ta", "Ta", "Ta", "Ta", "Ta", "Ta", "Ta", "Ta", "Ta", "Ta", "Ta", "Ta", "Ta", "Ta", "Ta", "Ta", "Ta", "Ta", "Ta", "Ta", "Ta", "Ta", "Ta", "Ta", "Ta", "Ta", "Ta", "Ta", "Ta"], "cell": [[9.348517, -0.0, 0.0], [0.0, 5.481054, 0.0], [0.0, 0.0, 28.438871]], "positions": [[5.85317, 3.288017, 21.998238], [8.190299, 1.697845, 22.157247], [5.85317, 0.303761, 23.309575], [8.190299, 4.204985, 23.75922], [5.85317, 2.772866, 24.645534], [8.190299, 1.244891, 25.220324], [5.85317, 5.255271, 26.006333], [8.190299, 3.755041, 26.669525], [5.85317, 2.259734, 27.398179], [8.190299, 0.774273, 28.089296], [1.178911, 4.753083, 0.368578], [3.51604, 3.267622, 1.059695], [1.178911, 1.772315, 1.788349], [3.51604, 0.272085, 2.45154], [1.178911, 4.282465, 3.23755], [3.51604, 2.75449, 3.81234], [1.178911, 1.322371, 4.698653], [3.51604, 5.223596, 5.148298], [1.178911, 3.829511, 6.300626], [3.51604, 2.239339, 6.459635], [5.85317, 0.54749, 20.679071], [3.51604, 4.438372, 20.520062], [5.85317, 3.044288, 19.367734], [3.51604, 1.464458, 18.918089], [5.85317, 0.032339, 18.031776], [3.51604, 3.985418, 17.456985], [5.85317, 2.514744, 16.670976], [3.51604, 1.014514, 16.007784], [5.85317, 5.000261, 15.27913], [3.51604, 3.5148, 14.588013], [5.85317, 2.012556, 13.86986], [3.51604, 0.527095, 13.178743], [5.85317, 4.512842, 12.450089], [3.51604, 3.012612, 11.786898], [5.85317, 1.541938, 11.000888], [3.51604, 5.495017, 10.426098], [5.85317, 4.062898, 9.539785], [3.51604, 2.483068, 9.09014], [5.85317, 1.088984, 7.937812], [3.51604, 4.979866, 7.778803], [1.178911, 3.288017, 21.998238], [3.51604, 1.697845, 22.157247], [1.178911, 0.303761, 23.309575], [3.51604, 4.204985, 23.75922], [1.178911, 2.772866, 24.645534], [3.51604, 1.244891, 25.220324], [1.178911, 5.255271, 26.006333], [3.51604, 3.755041, 26.669525], [1.178911, 2.259734, 27.398179], [3.51604, 0.774273, 28.089296], [5.85317, 4.753083, 0.368578], [8.190299, 3.267622, 1.059695], [5.85317, 1.772315, 1.788349], [8.190299, 0.272085, 2.45154], [5.85317, 4.282465, 3.23755], [8.190299, 2.75449, 3.81234], [5.85317, 1.322371, 4.698653], [8.190299, 5.223596, 5.148298], [5.85317, 3.829511, 6.300626], [8.190299, 2.239339, 6.459635], [1.178911, 0.54749, 20.679071], [8.190299, 4.438372, 20.520062], [1.178911, 3.044288, 19.367734], [8.190299, 1.464458, 18.918089], [1.178911, 0.032339, 18.031776], [8.190299, 3.985418, 17.456985], [1.178911, 2.514744, 16.670976], [8.190299, 1.014514, 16.007784], [1.178911, 5.000261, 15.27913], [8.190299, 3.5148, 14.588013], [1.178911, 2.012556, 13.86986], [8.190299, 0.527095, 13.178743], [1.178911, 4.512842, 12.450089], [8.190299, 3.012612, 11.786898], [1.178911, 1.541938, 11.000888], [8.190299, 5.495017, 10.426098], [1.178911, 4.062898, 9.539785], [8.190299, 2.483068, 9.09014], [1.178911, 1.088984, 7.937812], [8.190299, 4.979866, 7.778803]]}, "relaxed_by_dft_angstrom": {"symbols": ["Ta", "Ta", "Ta", "Ta", "Ta", "Ta", "Ta", "Ta", "Ta", "Ta", "Ta", "Ta", "Ta", "Ta", "Ta", "Ta", "Ta", "Ta", "Ta", "Ta", "Ta", "Ta", "Ta", "Ta", "Ta", "Ta", "Ta", "Ta", "Ta", "Ta", "Ta", "Ta", "Ta", "Ta", "Ta", "Ta", "Ta", "Ta", "Ta", "Ta", "Ta", "Ta", "Ta", "Ta", "Ta", "Ta", "Ta", "Ta", "Ta", "Ta", "Ta", "Ta", "Ta", "Ta", "Ta", "Ta", "Ta", "Ta", "Ta", "Ta", "Ta", "Ta", "Ta", "Ta", "Ta", "Ta", "Ta", "Ta", "Ta", "Ta", "Ta", "Ta", "Ta", "Ta", "Ta", "Ta", "Ta", "Ta", "Ta", "Ta"], "cell": [[9.348517, 0.0, 0.0], [0.0, 5.481054, 0.0], [0.0, 0.0, 28.438871]], "positions": [[5.85317, 3.276907, 22.007312], [8.190299, 1.690925, 22.125969], [5.85317, 0.286751, 23.280063], [8.190299, 4.209502, 23.778379], [5.85317, 2.76092, 24.634595], [8.190299, 1.24872, 25.24678], [5.85317, 5.25203, 25.992654], [8.190299, 3.761861, 26.69059], [5.85317, 2.259478, 27.392755], [8.190299, 0.776285, 28.102519], [1.178911, 4.751072, 0.355355], [3.51604, 3.267878, 1.065118], [1.178911, 1.765496, 1.767283], [3.51604, 0.275326, 2.46522], [1.178911, 4.278636, 3.211094], [3.51604, 2.766436, 3.823278], [1.178911, 1.317854, 4.679494], [3.51604, 5.240605, 5.17781], [1.178911, 3.836431, 6.331905], [3.51604, 2.250449, 6.450561], [5.85317, 0.53638, 20.669997], [3.51604, 4.431452, 20.55134], [5.85317, 3.027278, 19.397246], [3.51604, 1.468975, 18.89893], [5.85317, 0.020393, 18.042714], [3.51604, 3.989247, 17.430529], [5.85317, 2.511503, 16.684655], [3.51604, 1.021334, 15.986719], [5.85317, 5.000005, 15.284554], [3.51604, 3.516812, 14.57479], [5.85317, 2.010545, 13.883083], [3.51604, 0.527351, 13.17332], [5.85317, 4.506023, 12.471155], [3.51604, 3.015853, 11.773218], [5.85317, 1.538109, 11.027344], [3.51604, 5.506963, 10.41516], [5.85317, 4.058381, 9.558944], [3.51604, 2.500078, 9.060628], [5.85317, 1.095904, 7.906533], [3.51604, 4.990976, 7.787877], [1.178911, 3.276907, 22.007312], [3.51604, 1.690925, 22.125969], [1.178911, 0.286751, 23.280063], [3.51604, 4.209502, 23.778379], [1.178911, 2.76092, 24.634595], [3.51604, 1.24872, 25.24678], [1.178911, 5.25203, 25.992654], [3.51604, 3.761861, 26.69059], [1.178911, 2.259478, 27.392755], [3.51604, 0.776285, 28.102519], [5.85317, 4.751072, 0.355355], [8.190299, 3.267878, 1.065118], [5.85317, 1.765496, 1.767283], [8.190299, 0.275326, 2.46522], [5.85317, 4.278636, 3.211094], [8.190299, 2.766436, 3.823278], [5.85317, 1.317854, 4.679494], [8.190299, 5.240605, 5.17781], [5.85317, 3.836431, 6.331905], [8.190299, 2.250449, 6.450561], [1.178911, 0.53638, 20.669997], [8.190299, 4.431452, 20.55134], [1.178911, 3.027278, 19.397246], [8.190299, 1.468975, 18.89893], [1.178911, 0.020393, 18.042714], [8.190299, 3.989247, 17.430529], [1.178911, 2.511503, 16.684655], [8.190299, 1.021334, 15.986719], [1.178911, 5.000005, 15.284554], [8.190299, 3.516812, 14.57479], [1.178911, 2.010545, 13.883083], [8.190299, 0.527351, 13.17332], [1.178911, 4.506023, 12.471155], [8.190299, 3.015853, 11.773218], [1.178911, 1.538109, 11.027344], [8.190299, 5.506963, 10.41516], [1.178911, 4.058381, 9.558944], [8.190299, 2.500078, 9.060628], [1.178911, 1.095904, 7.906533], [8.190299, 4.990976, 7.787877]]}}, {"cell": "Σ11(332) tilt boundary with one Ge", "site": "in place of one Ta, with the grains slid, 12 neighbours at 2.61–3.26 Å and the next at 4.38", "energy_from_the_grain_eV": -1.15, "k_mesh": [4, 6, 1], "energy_eV": -789897.5452826378, "stress_GPa": [[-0.3904, -0.0, -0.0], [-0.0, 0.3373, -0.2789], [-0.0, -0.2789, 1.3732]], "total_site_moment_bohr_magnetons": 0.0, "start_made_by": "relaxation in the learned potential PET-OMat", "start_angstrom": {"symbols": ["Ta", "Ta", "Ta", "Ta", "Ta", "Ta", "Ta", "Ta", "Ta", "Ta", "Ta", "Ta", "Ta", "Ta", "Ta", "Ta", "Ta", "Ta", "Ta", "Ta", "Ta", "Ta", "Ta", "Ta", "Ta", "Ta", "Ta", "Ta", "Ta", "Ta", "Ta", "Ta", "Ta", "Ta", "Ta", "Ta", "Ta", "Ta", "Ta", "Ta", "Ta", "Ta", "Ta", "Ta", "Ge", "Ta", "Ta", "Ta", "Ta", "Ta", "Ta", "Ta", "Ta", "Ta", "Ta", "Ta", "Ta", "Ta", "Ta", "Ta", "Ta", "Ta", "Ta", "Ta", "Ta", "Ta", "Ta", "Ta", "Ta", "Ta", "Ta", "Ta", "Ta", "Ta", "Ta", "Ta", "Ta", "Ta", "Ta", "Ta"], "cell": [[9.348517, 0.0, 0.0], [0.0, 5.481054, 0.0], [0.0, 0.0, 28.438871]], "positions": [[5.856868, 2.962654, 22.267028], [8.209637, 1.399136, 21.740402], [5.856868, 0.452556, 23.537565], [8.21241, 4.379977, 23.333703], [5.856868, 3.250497, 24.864864], [8.238864, 1.739173, 24.945771], [5.856868, 5.848319, 26.1569], [8.2134, 4.299232, 26.560416], [5.856868, 2.867157, 27.490376], [8.20821, 1.326452, 28.044657], [1.18261, 5.334721, 0.397172], [3.510135, 3.821967, 1.053656], [1.18261, 2.329811, 1.799062], [3.521809, 0.846812, 2.496758], [1.18261, 4.819071, 3.181046], [3.522182, 3.350338, 3.907664], [1.18261, 1.833286, 4.604234], [3.520418, 5.838671, 5.32874], [1.18261, 4.349611, 6.100746], [3.520938, 2.833591, 6.659853], [5.856868, -0.054515, 20.904812], [3.504159, 3.903009, 20.348083], [5.856868, 2.42434, 19.575949], [3.51801, 0.945996, 18.851828], [5.856868, -0.56159, 18.159505], [3.519849, 3.449887, 17.42704], [5.856868, 1.941396, 16.747815], [3.518703, 0.467407, 16.021268], [5.856868, 4.450241, 15.314967], [3.519786, 2.95185, 14.640359], [5.856868, 1.484605, 13.865707], [3.519531, -0.048327, 13.290668], [5.856868, 4.002384, 12.394828], [3.519522, 2.425491, 11.95097], [5.856868, 1.056799, 10.76374], [3.51976, 4.961539, 10.642808], [5.856868, 3.877436, 9.107197], [3.520032, 2.305711, 9.302597], [5.856868, 1.387871, 7.494495], [3.520158, 5.301661, 8.024652], [1.18261, 2.94784, 22.304905], [3.5041, 1.399136, 21.740402], [1.18261, 0.45295, 23.554453], [3.501327, 4.379977, 23.333703], [1.18261, 3.372505, 24.89301], [3.474873, 1.739173, 24.945771], [1.18261, 5.880331, 26.18626], [3.500337, 4.299232, 26.560416], [1.18261, 2.87486, 27.496147], [3.505527, 1.326452, 28.044657], [5.856868, 5.337224, 0.394405], [8.203601, 3.821967, 1.053656], [5.856868, 2.33252, 1.771449], [8.191928, 0.846812, 2.496758], [5.856868, 4.82328, 3.172687], [8.191555, 3.350338, 3.907664], [5.856868, 1.832845, 4.602798], [8.193319, 5.838671, 5.32874], [5.856868, 4.349787, 6.096291], [8.192799, 2.833591, 6.659853], [1.18261, -0.0669, 20.933613], [8.209578, 3.903009, 20.348083], [1.18261, 2.417217, 19.568434], [8.195727, 0.945996, 18.851828], [1.18261, -0.569255, 18.162614], [8.193887, 3.449887, 17.42704], [1.18261, 1.940316, 16.752289], [8.195034, 0.467407, 16.021268], [1.18261, 4.448702, 15.31385], [8.193951, 2.95185, 14.640359], [1.18261, 1.484053, 13.867398], [8.194206, -0.048327, 13.290668], [1.18261, 4.002129, 12.395719], [8.194215, 2.425491, 11.95097], [1.18261, 1.056788, 10.764523], [8.193977, 4.961539, 10.642808], [1.18261, 3.877123, 9.109056], [8.193705, 2.305711, 9.302597], [1.18261, 1.388216, 7.495036], [8.193579, 5.301661, 8.024652]]}, "relaxed_by_dft_angstrom": {"symbols": ["Ta", "Ta", "Ta", "Ta", "Ta", "Ta", "Ta", "Ta", "Ta", "Ta", "Ta", "Ta", "Ta", "Ta", "Ta", "Ta", "Ta", "Ta", "Ta", "Ta", "Ta", "Ta", "Ta", "Ta", "Ta", "Ta", "Ta", "Ta", "Ta", "Ta", "Ta", "Ta", "Ta", "Ta", "Ta", "Ta", "Ta", "Ta", "Ta", "Ta", "Ta", "Ta", "Ta", "Ta", "Ge", "Ta", "Ta", "Ta", "Ta", "Ta", "Ta", "Ta", "Ta", "Ta", "Ta", "Ta", "Ta", "Ta", "Ta", "Ta", "Ta", "Ta", "Ta", "Ta", "Ta", "Ta", "Ta", "Ta", "Ta", "Ta", "Ta", "Ta", "Ta", "Ta", "Ta", "Ta", "Ta", "Ta", "Ta", "Ta"], "cell": [[9.348517, 0.0, 0.0], [0.0, 5.481054, 0.0], [0.0, 0.0, 28.438871]], "positions": [[5.856868, 2.955801, 22.263361], [8.212859, 1.410924, 21.758937], [5.856868, 0.41453, 23.569551], [8.223285, 4.357218, 23.317612], [5.856868, 3.177151, 24.866236], [8.26804, 1.738754, 24.922326], [5.856868, 5.815223, 26.162674], [8.22072, 4.288055, 26.53543], [5.856868, 2.855603, 27.479491], [8.210355, 1.323017, 28.048404], [1.18261, 5.323427, 0.401657], [3.516682, 3.823027, 1.05544], [1.18261, 2.32705, 1.809671], [3.521602, 0.845443, 2.491994], [1.18261, 4.817079, 3.193516], [3.520839, 3.330969, 3.894809], [1.18261, 1.820648, 4.606482], [3.520871, 5.813603, 5.307652], [1.18261, 4.329937, 6.050841], [3.521875, 2.815936, 6.671146], [5.856868, -0.036381, 20.929637], [3.512678, 3.920171, 20.310843], [5.856868, 2.446353, 19.555663], [3.517773, 0.956129, 18.861456], [5.856868, -0.543157, 18.158481], [3.516293, 3.45197, 17.449349], [5.856868, 1.95286, 16.749935], [3.518523, 0.471053, 16.038378], [5.856868, 4.45542, 15.335007], [3.520565, 2.96791, 14.638251], [5.856868, 1.498487, 13.882516], [3.518965, -0.013455, 13.278504], [5.856868, 4.030398, 12.40499], [3.52103, 2.467587, 11.929108], [5.856868, 1.081535, 10.73401], [3.519783, 4.976526, 10.647843], [5.856868, 3.863612, 9.145898], [3.518283, 2.278485, 9.312384], [5.856868, 1.361159, 7.507199], [3.521567, 5.285932, 8.032491], [1.18261, 2.953897, 22.3301], [3.500877, 1.410924, 21.758937], [1.18261, 0.460153, 23.581418], [3.490452, 4.357218, 23.317612], [1.18261, 3.394933, 24.906109], [3.445697, 1.738754, 24.922326], [1.18261, 5.884126, 26.197562], [3.493017, 4.288055, 26.53543], [1.18261, 2.873527, 27.477399], [3.503382, 1.323017, 28.048404], [5.856868, 5.337796, 0.392598], [8.197055, 3.823027, 1.05544], [5.856868, 2.334262, 1.777687], [8.192134, 0.845443, 2.491994], [5.856868, 4.818766, 3.182645], [8.192898, 3.330969, 3.894809], [5.856868, 1.824324, 4.597296], [8.192866, 5.813603, 5.307652], [5.856868, 4.326884, 6.040356], [8.191861, 2.815936, 6.671146], [1.18261, -0.067308, 20.957421], [8.201058, 3.920171, 20.310843], [1.18261, 2.433468, 19.551276], [8.195964, 0.956129, 18.861456], [1.18261, -0.549619, 18.165626], [8.197444, 3.45197, 17.449349], [1.18261, 1.94465, 16.747361], [8.195214, 0.471053, 16.038378], [1.18261, 4.454816, 15.32581], [8.193171, 2.96791, 14.638251], [1.18261, 1.501647, 13.884388], [8.194772, -0.013455, 13.278504], [1.18261, 4.029352, 12.401289], [8.192706, 2.467587, 11.929108], [1.18261, 1.083572, 10.735508], [8.193954, 4.976526, 10.647843], [1.18261, 3.868449, 9.13817], [8.195453, 2.278485, 9.312384], [1.18261, 1.365389, 7.505182], [8.192169, 5.285932, 8.032491]]}}, {"cell": "clean Σ5(310) tilt boundary", "k_mesh": [3, 3, 2], "energy_eV": -1073966.1591123475, "stress_GPa": [[4.445, -0.6152, -0.0], [-0.6152, 2.4712, -0.0], [-0.0, -0.0, -0.3537]], "total_site_moment_bohr_magnetons": 0.0, "start_made_by": "relaxation in the learned potential PET-OMat", "start_angstrom": {"symbols": ["Ta", "Ta", "Ta", "Ta", "Ta", "Ta", "Ta", "Ta", "Ta", "Ta", "Ta", "Ta", "Ta", "Ta", "Ta", "Ta", "Ta", "Ta", "Ta", "Ta", "Ta", "Ta", "Ta", "Ta", "Ta", "Ta", "Ta", "Ta", "Ta", "Ta", "Ta", "Ta", "Ta", "Ta", "Ta", "Ta", "Ta", "Ta", "Ta", "Ta", "Ta", "Ta", "Ta", "Ta", "Ta", "Ta", "Ta", "Ta", "Ta", "Ta", "Ta", "Ta", "Ta", "Ta", "Ta", "Ta", "Ta", "Ta", "Ta", "Ta", "Ta", "Ta", "Ta", "Ta", "Ta", "Ta", "Ta", "Ta", "Ta", "Ta", "Ta", "Ta", "Ta", "Ta", "Ta", "Ta", "Ta", "Ta", "Ta", "Ta", "Ta", "Ta", "Ta", "Ta", "Ta", "Ta", "Ta", "Ta", "Ta", "Ta", "Ta", "Ta", "Ta", "Ta", "Ta", "Ta", "Ta", "Ta", "Ta", "Ta", "Ta", "Ta", "Ta", "Ta", "Ta", "Ta", "Ta", "Ta"], "cell": [[9.9156, 0.0, 0.0], [0.0, 10.45196, 0.0], [0.0, 0.0, 19.384134]], "positions": [[1.905677, 3.169323, 15.113275], [3.270764, 1.072866, 16.340495], [3.306898, 4.195458, 17.277204], [1.675744, 2.128927, 18.342843], [9.922451, 0.007897, 19.390489], [3.295758, 3.112848, 1.054], [1.664604, 1.046316, 2.11964], [1.700738, 4.168909, 3.056348], [3.065825, 2.072451, 4.283569], [1.079377, 0.556333, 13.975636], [4.097064, 3.685856, 12.748415], [2.480598, 1.582468, 11.811707], [2.502044, 4.741917, 10.746067], [0.833151, 2.620887, 9.698422], [2.469458, 0.499858, 8.650776], [2.490904, 3.659306, 7.585136], [0.874438, 1.555919, 6.648428], [3.892125, 4.685441, 5.421208], [3.558277, 8.395303, 15.113275], [4.923364, 6.298846, 16.340495], [4.959498, 9.421438, 17.277204], [3.328344, 7.354907, 18.342843], [1.659451, 5.233877, 19.390489], [4.948358, 8.338828, 1.054], [3.317204, 6.272296, 2.11964], [3.353338, 9.394889, 3.056348], [4.718425, 7.298431, 4.283569], [2.731977, 5.782313, 13.975636], [5.749664, 8.911836, 12.748415], [4.133198, 6.808448, 11.811707], [4.154644, 9.967897, 10.746067], [2.485751, 7.846867, 9.698422], [4.122058, 5.725838, 8.650776], [4.143504, 8.885286, 7.585136], [2.527038, 6.781899, 6.648428], [5.544725, 9.911421, 5.421208], [5.210877, 3.169323, 15.113275], [6.575964, 1.072866, 16.340495], [6.612098, 4.195458, 17.277204], [4.980944, 2.128927, 18.342843], [3.312051, 0.007897, 19.390489], [6.600958, 3.112848, 1.054], [4.969804, 1.046316, 2.11964], [5.005938, 4.168909, 3.056348], [6.371025, 2.072451, 4.283569], [4.384577, 0.556333, 13.975636], [7.402264, 3.685856, 12.748415], [5.785798, 1.582468, 11.811707], [5.807244, 4.741917, 10.746067], [4.138351, 2.620887, 9.698422], [5.774658, 0.499858, 8.650776], [5.796104, 3.659306, 7.585136], [4.179638, 1.555919, 6.648428], [7.197325, 4.685441, 5.421208], [6.863477, 8.395303, 15.113275], [8.228564, 6.298846, 16.340495], [8.264698, 9.421438, 17.277204], [6.633544, 7.354907, 18.342843], [4.964651, 5.233877, 19.390489], [8.253558, 8.338828, 1.054], [6.622404, 6.272296, 2.11964], [6.658538, 9.394889, 3.056348], [8.023625, 7.298431, 4.283569], [6.037177, 5.782313, 13.975636], [9.054864, 8.911836, 12.748415], [7.438398, 6.808448, 11.811707], [7.459844, 9.967897, 10.746067], [5.790951, 7.846867, 9.698422], [7.427258, 5.725838, 8.650776], [7.448704, 8.885286, 7.585136], [5.832238, 6.781899, 6.648428], [8.849925, 9.911421, 5.421208], [8.516077, 3.169323, 15.113275], [9.881164, 1.072866, 16.340495], [9.917298, 4.195458, 17.277204], [8.286144, 2.128927, 18.342843], [6.617251, 0.007897, 19.390489], [9.906158, 3.112848, 1.054], [8.275004, 1.046316, 2.11964], [8.311138, 4.168909, 3.056348], [9.676225, 2.072451, 4.283569], [7.689777, 0.556333, 13.975636], [0.791864, 3.685856, 12.748415], [9.090998, 1.582468, 11.811707], [9.112444, 4.741917, 10.746067], [7.443551, 2.620887, 9.698422], [9.079858, 0.499858, 8.650776], [9.101304, 3.659306, 7.585136], [7.484838, 1.555919, 6.648428], [0.586925, 4.685441, 5.421208], [0.253077, 8.395303, 15.113275], [1.618164, 6.298846, 16.340495], [1.654298, 9.421438, 17.277204], [0.023144, 7.354907, 18.342843], [8.269851, 5.233877, 19.390489], [1.643158, 8.338828, 1.054], [9.927604, 6.272296, 2.11964], [0.048138, 9.394889, 3.056348], [1.413225, 7.298431, 4.283569], [9.342377, 5.782313, 13.975636], [2.444464, 8.911836, 12.748415], [0.827998, 6.808448, 11.811707], [0.849444, 9.967897, 10.746067], [9.096151, 7.846867, 9.698422], [0.816858, 5.725838, 8.650776], [0.838304, 8.885286, 7.585136], [9.137438, 6.781899, 6.648428], [2.239525, 9.911421, 5.421208]]}, "relaxed_by_dft_angstrom": {"symbols": ["Ta", "Ta", "Ta", "Ta", "Ta", "Ta", "Ta", "Ta", "Ta", "Ta", "Ta", "Ta", "Ta", "Ta", "Ta", "Ta", "Ta", "Ta", "Ta", "Ta", "Ta", "Ta", "Ta", "Ta", "Ta", "Ta", "Ta", "Ta", "Ta", "Ta", "Ta", "Ta", "Ta", "Ta", "Ta", "Ta", "Ta", "Ta", "Ta", "Ta", "Ta", "Ta", "Ta", "Ta", "Ta", "Ta", "Ta", "Ta", "Ta", "Ta", "Ta", "Ta", "Ta", "Ta", "Ta", "Ta", "Ta", "Ta", "Ta", "Ta", "Ta", "Ta", "Ta", "Ta", "Ta", "Ta", "Ta", "Ta", "Ta", "Ta", "Ta", "Ta", "Ta", "Ta", "Ta", "Ta", "Ta", "Ta", "Ta", "Ta", "Ta", "Ta", "Ta", "Ta", "Ta", "Ta", "Ta", "Ta", "Ta", "Ta", "Ta", "Ta", "Ta", "Ta", "Ta", "Ta", "Ta", "Ta", "Ta", "Ta", "Ta", "Ta", "Ta", "Ta", "Ta", "Ta", "Ta", "Ta"], "cell": [[9.9156, 0.0, 0.0], [0.0, 10.45196, 0.0], [0.0, 0.0, 19.384134]], "positions": [[1.894236, 3.07881, 15.076923], [3.283706, 1.064273, 16.367725], [3.313852, 4.16955, 17.258926], [1.668382, 2.124021, 18.364263], [9.922451, 0.007897, 19.390489], [3.30312, 3.117753, 1.03258], [1.65765, 1.072225, 2.137918], [1.687796, 4.177501, 3.029118], [3.077266, 2.162964, 4.31992], [1.067936, 0.46582, 14.011987], [4.110006, 3.677263, 12.721185], [2.487552, 1.55656, 11.829985], [2.494682, 4.737011, 10.724647], [0.833151, 2.620887, 9.698422], [2.47682, 0.504763, 8.672196], [2.48395, 3.685215, 7.566859], [0.861496, 1.564511, 6.675658], [3.903566, 4.775954, 5.384856], [3.546836, 8.30479, 15.076923], [4.936306, 6.290253, 16.367725], [4.966452, 9.39553, 17.258926], [3.320982, 7.350001, 18.364263], [1.659451, 5.233877, 19.390489], [4.95572, 8.343733, 1.03258], [3.31025, 6.298205, 2.137918], [3.340396, 9.403481, 3.029118], [4.729866, 7.388944, 4.31992], [2.720536, 5.6918, 14.011987], [5.762606, 8.903243, 12.721185], [4.140152, 6.78254, 11.829985], [4.147282, 9.962991, 10.724647], [2.485751, 7.846867, 9.698422], [4.12942, 5.730743, 8.672196], [4.13655, 8.911195, 7.566859], [2.514096, 6.790491, 6.675658], [5.556166, 10.001934, 5.384856], [5.199436, 3.07881, 15.076923], [6.588906, 1.064273, 16.367725], [6.619052, 4.16955, 17.258926], [4.973582, 2.124021, 18.364263], [3.312051, 0.007897, 19.390489], [6.60832, 3.117753, 1.03258], [4.96285, 1.072225, 2.137918], [4.992996, 4.177501, 3.029118], [6.382466, 2.162964, 4.31992], [4.373136, 0.46582, 14.011987], [7.415206, 3.677263, 12.721185], [5.792752, 1.55656, 11.829985], [5.799882, 4.737011, 10.724647], [4.138351, 2.620887, 9.698422], [5.78202, 0.504763, 8.672196], [5.78915, 3.685215, 7.566859], [4.166696, 1.564511, 6.675658], [7.208766, 4.775954, 5.384856], [6.852036, 8.30479, 15.076923], [8.241506, 6.290253, 16.367725], [8.271652, 9.39553, 17.258926], [6.626182, 7.350001, 18.364263], [4.964651, 5.233877, 19.390489], [8.26092, 8.343733, 1.03258], [6.61545, 6.298205, 2.137918], [6.645596, 9.403481, 3.029118], [8.035066, 7.388944, 4.31992], [6.025736, 5.6918, 14.011987], [9.067806, 8.903243, 12.721185], [7.445352, 6.78254, 11.829985], [7.452482, 9.962991, 10.724647], [5.790951, 7.846867, 9.698422], [7.43462, 5.730743, 8.672196], [7.44175, 8.911195, 7.566859], [5.819296, 6.790491, 6.675658], [8.861366, 10.001934, 5.384856], [8.504636, 3.07881, 15.076923], [9.894106, 1.064273, 16.367725], [9.924252, 4.16955, 17.258926], [8.278782, 2.124021, 18.364263], [6.617251, 0.007897, 19.390489], [9.91352, 3.117753, 1.03258], [8.26805, 1.072225, 2.137918], [8.298196, 4.177501, 3.029118], [9.687666, 2.162964, 4.31992], [7.678336, 0.46582, 14.011987], [0.804806, 3.677263, 12.721185], [9.097952, 1.55656, 11.829985], [9.105082, 4.737011, 10.724647], [7.443551, 2.620887, 9.698422], [9.08722, 0.504763, 8.672196], [9.09435, 3.685215, 7.566859], [7.471896, 1.564511, 6.675658], [0.598366, 4.775954, 5.384856], [0.241636, 8.30479, 15.076923], [1.631106, 6.290253, 16.367725], [1.661252, 9.39553, 17.258926], [0.015782, 7.350001, 18.364263], [8.269851, 5.233877, 19.390489], [1.65052, 8.343733, 1.03258], [9.92065, 6.298205, 2.137918], [0.035196, 9.403481, 3.029118], [1.424666, 7.388944, 4.31992], [9.330936, 5.6918, 14.011987], [2.457406, 8.903243, 12.721185], [0.834952, 6.78254, 11.829985], [0.842082, 9.962991, 10.724647], [9.096151, 7.846867, 9.698422], [0.82422, 5.730743, 8.672196], [0.83135, 8.911195, 7.566859], [9.124496, 6.790491, 6.675658], [2.250966, 10.001934, 5.384856]]}}, {"cell": "Σ5(310) tilt boundary with one Ge", "site": "interstitial, with the grains slid, 9 neighbours at 2.57–3.07 Å and the next at 3.86", "energy_from_the_grain_eV": -1.9, "k_mesh": [3, 3, 2], "energy_eV": -1078271.4045367946, "stress_GPa": [[0.863, -0.0, 0.0054], [-0.0, 0.5102, -0.4572], [0.0054, -0.4572, -0.4838]], "total_site_moment_bohr_magnetons": 0.0, "start_made_by": "relaxation in the learned potential PET-OMat", "start_angstrom": {"symbols": ["Ta", "Ta", "Ta", "Ta", "Ta", "Ta", "Ta", "Ta", "Ta", "Ta", "Ta", "Ta", "Ta", "Ta", "Ta", "Ta", "Ta", "Ta", "Ta", "Ta", "Ta", "Ta", "Ta", "Ta", "Ta", "Ta", "Ta", "Ta", "Ta", "Ta", "Ta", "Ta", "Ta", "Ta", "Ta", "Ta", "Ta", "Ta", "Ta", "Ta", "Ta", "Ta", "Ta", "Ta", "Ta", "Ta", "Ta", "Ta", "Ta", "Ta", "Ta", "Ta", "Ta", "Ta", "Ta", "Ta", "Ta", "Ta", "Ta", "Ta", "Ta", "Ta", "Ta", "Ta", "Ta", "Ta", "Ta", "Ta", "Ta", "Ta", "Ta", "Ta", "Ta", "Ta", "Ta", "Ta", "Ta", "Ta", "Ta", "Ta", "Ta", "Ta", "Ta", "Ta", "Ta", "Ta", "Ta", "Ta", "Ta", "Ta", "Ta", "Ta", "Ta", "Ta", "Ta", "Ta", "Ta", "Ta", "Ta", "Ta", "Ta", "Ta", "Ta", "Ta", "Ta", "Ta", "Ta", "Ta", "Ge"], "cell": [[9.9156, 0.0, 0.0], [0.0, 10.45196, 0.0], [0.0, 0.0, 19.384134]], "positions": [[2.066556, 2.834054, 15.034965], [3.742892, 0.873897, 16.426373], [3.735632, 3.950924, 17.243713], [2.06904, 1.940041, 18.342381], [10.33849, -0.214193, 19.333727], [3.723318, 2.921757, 1.013991], [2.034693, 0.796339, 2.041372], [2.043583, 4.005256, 3.0907], [3.557666, 1.878017, 4.032706], [0.411659, 0.670916, 13.839032], [3.741649, 3.875858, 12.850933], [2.082851, 1.816722, 11.871459], [2.065921, 4.949508, 10.796273], [0.42289, 2.860136, 9.733822], [2.055237, 0.702717, 8.774103], [2.04989, 3.956422, 7.634484], [0.409726, 1.808988, 6.768795], [3.687889, 5.110742, 5.347358], [3.716451, 8.053691, 15.035468], [5.393854, 6.098272, 16.432908], [5.387771, 9.169861, 17.24284], [3.722283, 7.163029, 18.360106], [2.074367, 5.032276, 19.347758], [5.387931, 8.161369, 1.060664], [3.715449, 6.077879, 2.113822], [3.73411, 9.234959, 3.135233], [5.39192, 7.172327, 4.131278], [2.062963, 5.899948, 13.838575], [5.393854, 9.095146, 12.84956], [3.736099, 7.042601, 11.858188], [3.730154, 10.159522, 10.796219], [2.088484, 8.063825, 9.714809], [3.721682, 5.984263, 8.72025], [3.742327, 9.188474, 7.582749], [2.040127, 7.061198, 6.740372], [5.39192, 10.462756, 5.341612], [5.369459, 2.841306, 15.035921], [7.044816, 0.873897, 16.426373], [7.03991, 3.950924, 17.243713], [5.373449, 1.933773, 18.344766], [3.738751, -0.210751, 19.344095], [7.052545, 2.921757, 1.013991], [5.373609, 0.83042, 2.083803], [5.367526, 4.007874, 2.986715], [7.226175, 1.878017, 4.032706], [3.71874, 0.673324, 13.84054], [7.046059, 3.875858, 12.850933], [5.387771, 1.810896, 11.871542], [5.373449, 4.946608, 10.783246], [3.712936, 2.83702, 9.752985], [5.387931, 0.734676, 8.736653], [5.373609, 3.97006, 7.766185], [3.557173, 1.745863, 6.814261], [7.095952, 5.110742, 5.347358], [7.022468, 8.053691, 15.035468], [8.69972, 6.100683, 16.431316], [8.689266, 9.167385, 17.241301], [7.024616, 7.163029, 18.360106], [5.38069, 5.030221, 19.36471], [8.680956, 8.142738, 1.047877], [7.03177, 6.077879, 2.113822], [7.000943, 9.234959, 3.135233], [8.710853, 7.202479, 4.119473], [5.369459, 5.898118, 13.836859], [8.695785, 9.092789, 12.851169], [7.039443, 7.042601, 11.858188], [7.016745, 10.159522, 10.796219], [5.38069, 8.083193, 9.702217], [7.054181, 5.984263, 8.72025], [7.004892, 9.188474, 7.582749], [5.367526, 7.000455, 6.757902], [8.792889, 10.148176, 5.353156], [8.672363, 2.834054, 15.034965], [10.351654, 0.870858, 16.426092], [10.345571, 3.951465, 17.238706], [8.677859, 1.940041, 18.342381], [7.02263, -0.210751, 19.344095], [10.345731, 2.94406, 1.023813], [8.712526, 0.796339, 2.041372], [8.69147, 4.005256, 3.0907], [10.34972, 1.957139, 4.092783], [7.020179, 0.673324, 13.84054], [0.436054, 3.876362, 12.853276], [8.692692, 1.816722, 11.871459], [8.680978, 4.949508, 10.796273], [7.048444, 2.83702, 9.752985], [8.720626, 0.702717, 8.774103], [8.697328, 3.956422, 7.634484], [7.177879, 1.745863, 6.814261], [0.43412, 4.986606, 5.352289], [0.411659, 8.058878, 15.035577], [2.087989, 6.100683, 16.431316], [2.086276, 9.167385, 17.241301], [0.415649, 7.159684, 18.357494], [8.687014, 5.032276, 19.347758], [2.094907, 8.142738, 1.047877], [10.331409, 6.044881, 2.110001], [0.409726, 9.190156, 3.076814], [2.072988, 7.202479, 4.119473], [8.675956, 5.899948, 13.838575], [2.091924, 9.092789, 12.851169], [0.429971, 7.038785, 11.85887], [0.415649, 10.156063, 10.805021], [8.672896, 8.063825, 9.714809], [0.430131, 5.949264, 8.713096], [0.415809, 9.152771, 7.656614], [8.694926, 7.061198, 6.740372], [1.990952, 10.148176, 5.353156], [5.38069, 2.981036, 5.393226]]}, "relaxed_by_dft_angstrom": {"symbols": ["Ta", "Ta", "Ta", "Ta", "Ta", "Ta", "Ta", "Ta", "Ta", "Ta", "Ta", "Ta", "Ta", "Ta", "Ta", "Ta", "Ta", "Ta", "Ta", "Ta", "Ta", "Ta", "Ta", "Ta", "Ta", "Ta", "Ta", "Ta", "Ta", "Ta", "Ta", "Ta", "Ta", "Ta", "Ta", "Ta", "Ta", "Ta", "Ta", "Ta", "Ta", "Ta", "Ta", "Ta", "Ta", "Ta", "Ta", "Ta", "Ta", "Ta", "Ta", "Ta", "Ta", "Ta", "Ta", "Ta", "Ta", "Ta", "Ta", "Ta", "Ta", "Ta", "Ta", "Ta", "Ta", "Ta", "Ta", "Ta", "Ta", "Ta", "Ta", "Ta", "Ta", "Ta", "Ta", "Ta", "Ta", "Ta", "Ta", "Ta", "Ta", "Ta", "Ta", "Ta", "Ta", "Ta", "Ta", "Ta", "Ta", "Ta", "Ta", "Ta", "Ta", "Ta", "Ta", "Ta", "Ta", "Ta", "Ta", "Ta", "Ta", "Ta", "Ta", "Ta", "Ta", "Ta", "Ta", "Ta", "Ge"], "cell": [[9.9156, 0.0, 0.0], [0.0, 10.45196, 0.0], [0.0, 0.0, 19.384134]], "positions": [[2.080231, 2.921453, 15.028775], [3.729212, 1.101247, 16.444687], [3.729225, 4.176616, 17.186425], [2.07707, 2.177382, 18.340776], [10.3388, -0.014654, 19.326212], [3.716604, 3.128157, 1.028314], [2.026342, 0.9832, 2.006446], [2.063829, 4.2157, 3.089072], [3.457904, 1.925769, 4.002024], [0.422265, 0.520446, 13.873539], [3.725509, 3.673546, 12.845525], [2.072441, 1.599656, 11.847953], [2.069695, 4.755616, 10.825235], [0.422641, 2.633788, 9.72264], [2.05901, 0.480773, 8.710004], [2.041143, 3.750667, 7.605285], [0.421334, 1.585206, 6.758407], [3.712273, 5.005339, 5.35814], [3.731315, 8.14578, 15.028323], [5.380131, 6.333541, 16.459239], [5.380814, 9.389526, 17.186848], [3.732111, 7.388525, 18.380848], [2.076683, 5.240069, 19.355771], [5.38095, 8.342446, 1.086426], [3.737273, 6.256817, 2.127723], [3.748255, 9.404143, 3.129398], [5.38246, 7.31561, 4.211645], [2.074289, 5.750661, 13.893343], [5.379865, 8.898885, 12.833196], [3.727461, 6.846652, 11.851086], [3.732851, 9.977876, 10.789469], [2.082385, 7.87554, 9.708357], [3.707021, 5.769881, 8.753453], [3.744189, 8.976995, 7.509919], [2.0607, 6.807573, 6.790073], [5.380761, 10.333425, 5.344148], [5.380421, 2.929495, 15.030275], [7.032376, 1.101375, 16.445071], [7.031653, 4.176537, 17.186337], [5.380782, 2.165305, 18.350453], [3.740364, -0.007661, 19.335846], [7.045208, 3.128142, 1.028284], [5.381615, 1.000704, 2.046211], [5.381549, 4.151203, 3.036811], [7.306359, 1.926356, 4.004188], [3.732247, 0.526599, 13.877781], [7.034813, 3.673578, 12.845569], [5.380272, 1.60042, 11.84836], [5.380666, 4.761481, 10.816295], [3.698252, 2.62761, 9.762395], [5.379989, 0.517953, 8.707348], [5.380378, 3.784319, 7.812466], [3.63172, 1.6267, 6.775427], [7.049472, 5.00488, 5.357814], [7.029983, 8.145753, 15.028329], [8.685018, 6.344072, 16.465045], [8.68457, 9.387899, 17.184852], [7.029726, 7.388415, 18.380589], [5.380846, 5.236677, 19.378969], [8.6813, 8.330591, 1.074046], [7.025287, 6.256622, 2.127224], [7.015878, 9.404123, 3.129235], [8.688242, 7.319961, 4.191426], [5.380509, 5.763846, 13.883434], [8.683744, 8.894723, 12.831536], [7.033306, 6.846593, 11.851205], [7.027902, 9.977759, 10.789715], [5.38019, 7.905115, 9.701457], [7.0537, 5.769843, 8.753792], [7.015942, 8.976983, 7.51059], [5.379809, 6.792199, 6.802794], [8.72191, 10.105627, 5.353895], [8.681103, 2.921187, 15.02874], [10.338566, 1.104827, 16.446581], [10.338252, 4.181125, 17.172329], [8.68472, 2.177284, 18.340765], [7.02162, -0.007669, 19.335828], [10.338696, 3.159152, 1.034405], [8.736105, 0.98334, 2.006467], [8.699656, 4.215549, 3.089246], [10.339842, 2.089621, 4.112608], [7.027577, 0.526392, 13.878138], [0.422314, 3.67132, 12.844905], [8.687996, 1.599555, 11.848216], [8.691721, 4.755705, 10.825387], [7.062419, 2.627753, 9.762713], [8.701664, 0.480522, 8.710504], [8.719775, 3.750833, 7.605424], [7.12792, 1.627478, 6.777381], [0.422796, 4.920689, 5.350623], [0.423195, 8.146305, 15.025507], [2.075168, 6.344229, 16.46507], [2.07717, 9.387948, 17.185001], [0.423166, 7.388749, 18.378322], [8.684967, 5.239894, 19.355667], [2.08068, 8.330465, 1.074099], [10.33904, 6.253058, 2.119362], [0.423963, 9.366167, 3.08707], [2.075959, 7.321195, 4.191866], [8.686897, 5.750919, 13.893306], [2.076057, 8.894707, 12.831463], [0.422625, 6.836115, 11.85258], [0.422677, 9.968222, 10.793425], [8.678097, 7.875636, 9.708474], [0.422493, 5.72552, 8.734987], [0.422764, 8.94379, 7.554226], [8.698897, 6.809601, 6.789647], [2.040217, 10.105743, 5.352621], [5.380613, 2.949862, 5.372748]]}}, {"cell": "Σ5(310) tilt boundary with one Ge", "site": "in place of one Ta, 0.6 Å from site 2, 10 neighbours at 2.58–3.01 Å and the next at 3.83", "energy_from_the_grain_eV": -1.034, "k_mesh": [3, 3, 2], "energy_eV": -1068326.1916284598, "stress_GPa": [[3.6177, -0.3899, 0.4687], [-0.3899, 2.2957, 0.2965], [0.4687, 0.2965, 0.7163]], "total_site_moment_bohr_magnetons": 0.0, "start_made_by": "relaxation in the learned potential PET-OMat", "start_angstrom": {"symbols": ["Ta", "Ta", "Ta", "Ta", "Ta", "Ta", "Ta", "Ta", "Ta", "Ta", "Ta", "Ta", "Ta", "Ta", "Ta", "Ta", "Ge", "Ta", "Ta", "Ta", "Ta", "Ta", "Ta", "Ta", "Ta", "Ta", "Ta", "Ta", "Ta", "Ta", "Ta", "Ta", "Ta", "Ta", "Ta", "Ta", "Ta", "Ta", "Ta", "Ta", "Ta", "Ta", "Ta", "Ta", "Ta", "Ta", "Ta", "Ta", "Ta", "Ta", "Ta", "Ta", "Ta", "Ta", "Ta", "Ta", "Ta", "Ta", "Ta", "Ta", "Ta", "Ta", "Ta", "Ta", "Ta", "Ta", "Ta", "Ta", "Ta", "Ta", "Ta", "Ta", "Ta", "Ta", "Ta", "Ta", "Ta", "Ta", "Ta", "Ta", "Ta", "Ta", "Ta", "Ta", "Ta", "Ta", "Ta", "Ta", "Ta", "Ta", "Ta", "Ta", "Ta", "Ta", "Ta", "Ta", "Ta", "Ta", "Ta", "Ta", "Ta", "Ta", "Ta", "Ta", "Ta", "Ta", "Ta", "Ta"], "cell": [[9.9156, 0.0, 0.0], [0.0, 10.45196, 0.0], [0.0, 0.0, 19.384134]], "positions": [[1.902173, 3.081268, 15.074954], [3.313522, 1.072738, 16.384108], [3.350725, 4.175431, 17.276702], [1.719116, 2.142124, 18.387562], [9.980528, 0.032487, 19.409447], [3.375446, 3.138573, 1.056889], [1.747134, 1.108237, 2.182232], [1.798483, 4.184743, 3.151401], [3.456957, 2.137698, 4.170925], [1.047502, 0.464806, 14.012959], [4.048878, 3.646397, 12.707226], [2.417897, 1.527378, 11.788347], [2.418769, 4.682707, 10.674289], [0.750451, 2.582896, 9.657575], [2.425673, 0.472832, 8.668885], [2.285508, 3.570947, 7.349192], [0.494186, 1.388102, 6.920469], [4.011529, 4.727361, 5.40337], [3.539716, 8.309491, 15.089994], [4.967583, 6.295609, 16.380073], [5.003148, 9.397079, 17.264321], [3.367358, 7.362455, 18.385344], [1.718034, 5.258085, 19.421126], [5.001069, 8.353364, 1.051113], [3.341433, 6.328668, 2.183459], [3.417148, 9.417075, 3.114728], [4.894791, 7.359434, 4.269577], [2.701944, 5.68697, 14.009817], [5.695038, 8.863348, 12.753443], [4.076959, 6.741701, 11.797282], [4.080315, 9.919729, 10.735983], [2.418429, 7.827343, 9.66219], [4.030863, 5.676674, 8.628703], [4.040517, 8.921002, 7.511086], [2.480574, 6.744457, 6.636425], [5.583234, 10.051006, 5.356926], [5.187962, 3.081918, 15.074333], [6.615951, 1.074177, 16.372415], [6.662612, 4.169542, 17.254121], [5.027083, 2.135722, 18.362205], [3.363305, 0.020431, 19.391809], [6.703543, 3.130106, 1.028873], [5.083402, 1.055265, 2.100384], [5.096448, 4.210975, 3.017273], [6.544331, 2.173596, 4.288746], [4.312474, 0.478173, 14.002101], [7.366298, 3.64916, 12.732399], [5.723484, 1.533164, 11.83718], [5.725995, 4.697154, 10.717793], [4.035694, 2.594219, 9.647846], [5.707353, 0.467198, 8.707049], [5.753391, 3.665588, 7.57284], [4.194435, 1.564241, 6.675626], [7.20534, 4.825608, 5.385108], [6.869158, 8.283299, 15.088107], [8.282366, 6.290835, 16.381505], [8.308647, 9.401068, 17.265584], [6.672601, 7.358688, 18.366424], [5.021346, 5.246737, 19.393916], [8.321369, 8.354116, 1.030073], [6.696722, 6.305131, 2.116787], [6.724407, 9.412443, 3.027911], [8.140671, 7.401166, 4.288731], [5.993058, 5.677695, 14.008744], [9.026036, 8.854001, 12.754525], [7.394019, 6.741943, 11.834879], [7.352371, 9.904286, 10.795043], [5.698361, 7.809521, 9.695481], [7.351116, 5.710822, 8.696544], [7.351317, 8.916658, 7.597502], [5.756879, 6.797035, 6.707877], [8.823605, 10.041736, 5.356503], [8.531787, 3.058825, 15.07146], [9.930346, 1.070749, 16.389294], [9.96826, 4.175712, 17.268958], [8.333999, 2.140688, 18.373933], [6.679737, 0.016182, 19.386342], [10.016176, 3.148442, 1.080165], [8.365865, 1.123613, 2.175058], [8.388723, 4.166103, 3.05884], [9.990498, 2.263315, 4.409576], [7.665647, 0.444461, 14.024823], [0.764183, 3.650647, 12.711235], [9.039347, 1.52629, 11.831154], [9.046305, 4.692144, 10.703919], [7.360252, 2.603988, 9.720128], [8.929631, 0.419893, 8.822583], [9.042246, 3.710975, 7.513608], [7.44702, 1.540223, 6.739367], [0.395769, 5.115344, 5.264295], [0.259163, 8.296951, 15.09085], [1.669985, 6.296591, 16.388547], [1.698138, 9.401389, 17.27924], [0.065344, 7.361802, 18.387556], [8.339406, 5.241703, 19.39275], [1.724938, 8.377328, 1.065503], [10.00592, 6.311232, 2.185029], [0.072507, 9.50038, 3.022518], [1.375387, 7.664819, 4.389299], [9.331882, 5.668803, 14.020096], [2.407912, 8.862985, 12.732364], [0.787495, 6.738717, 11.807952], [0.784158, 9.911632, 10.745409], [9.031233, 7.820989, 9.712454], [0.781146, 5.681849, 8.622153], [0.787382, 8.937222, 7.554711], [9.030012, 6.873274, 6.758015], [2.135352, 10.352259, 5.404145]]}, "relaxed_by_dft_angstrom": {"symbols": ["Ta", "Ta", "Ta", "Ta", "Ta", "Ta", "Ta", "Ta", "Ta", "Ta", "Ta", "Ta", "Ta", "Ta", "Ta", "Ta", "Ge", "Ta", "Ta", "Ta", "Ta", "Ta", "Ta", "Ta", "Ta", "Ta", "Ta", "Ta", "Ta", "Ta", "Ta", "Ta", "Ta", "Ta", "Ta", "Ta", "Ta", "Ta", "Ta", "Ta", "Ta", "Ta", "Ta", "Ta", "Ta", "Ta", "Ta", "Ta", "Ta", "Ta", "Ta", "Ta", "Ta", "Ta", "Ta", "Ta", "Ta", "Ta", "Ta", "Ta", "Ta", "Ta", "Ta", "Ta", "Ta", "Ta", "Ta", "Ta", "Ta", "Ta", "Ta", "Ta", "Ta", "Ta", "Ta", "Ta", "Ta", "Ta", "Ta", "Ta", "Ta", "Ta", "Ta", "Ta", "Ta", "Ta", "Ta", "Ta", "Ta", "Ta", "Ta", "Ta", "Ta", "Ta", "Ta", "Ta", "Ta", "Ta", "Ta", "Ta", "Ta", "Ta", "Ta", "Ta", "Ta", "Ta", "Ta", "Ta"], "cell": [[9.9156, 0.0, 0.0], [0.0, 10.45196, 0.0], [0.0, 0.0, 19.384134]], "positions": [[1.973772, 3.046308, 15.088533], [3.412229, 1.115931, 16.435543], [3.379481, 4.247413, 17.296473], [1.780642, 2.206561, 18.417579], [10.047565, 0.089244, 19.423392], [3.413018, 3.199138, 1.094844], [1.816407, 1.152109, 2.181252], [1.865086, 4.261054, 3.24181], [3.497703, 2.137607, 4.164811], [0.894166, 0.517412, 13.939989], [3.985242, 3.572364, 12.68757], [2.32346, 1.506047, 11.744114], [2.353164, 4.613094, 10.664391], [0.693934, 2.52205, 9.626624], [2.366027, 0.419888, 8.616897], [2.19657, 3.436649, 7.134559], [0.40239, 1.349626, 6.931843], [4.08931, 4.687449, 5.408022], [3.623293, 8.274442, 15.076655], [5.045939, 6.315457, 16.408507], [5.080105, 9.433998, 17.258531], [3.419319, 7.422268, 18.384054], [1.781898, 5.318661, 19.44366], [5.04673, 8.407291, 1.08133], [3.386264, 6.388652, 2.217148], [3.483975, 9.480139, 3.19397], [5.05336, 7.331493, 4.229869], [2.780436, 5.636872, 14.005593], [5.623228, 8.840112, 12.807989], [3.994886, 6.725478, 11.763665], [4.013883, 9.865196, 10.750381], [2.359315, 7.755711, 9.645235], [3.950401, 5.594812, 8.593266], [3.981977, 8.879168, 7.50267], [2.464192, 6.676181, 6.593521], [5.583235, 9.993978, 5.361998], [5.126396, 3.141457, 15.09096], [6.649196, 1.137685, 16.356936], [6.734839, 4.206012, 17.239875], [5.098137, 2.198884, 18.358018], [3.437787, 0.070706, 19.4032], [6.759466, 3.179435, 1.030739], [5.13648, 1.091757, 2.097358], [5.153127, 4.268867, 3.007533], [6.567595, 2.175907, 4.275412], [4.082116, 0.507585, 13.934551], [7.284361, 3.609691, 12.771664], [5.675501, 1.476041, 11.855296], [5.665394, 4.636249, 10.709364], [3.981776, 2.519529, 9.610802], [5.647728, 0.409078, 8.711099], [5.738131, 3.617659, 7.5758], [4.2195, 1.539045, 6.66057], [7.216388, 4.816066, 5.407924], [6.963829, 8.234492, 15.087609], [8.379433, 6.328576, 16.440754], [8.343623, 9.470897, 17.283869], [6.731765, 7.424295, 18.380278], [5.073399, 5.302795, 19.399964], [8.384614, 8.413694, 1.043189], [6.767593, 6.343018, 2.083428], [6.801171, 9.465571, 3.051673], [8.222726, 7.387634, 4.242186], [5.852779, 5.722401, 13.94284], [8.984398, 8.78099, 12.730446], [7.294859, 6.72109, 11.810178], [7.270564, 9.852104, 10.806636], [5.63096, 7.754162, 9.694667], [7.297648, 5.652394, 8.697258], [7.287212, 8.869966, 7.605972], [5.687427, 6.764082, 6.738383], [8.799984, 9.994368, 5.369954], [8.606349, 3.034314, 15.065954], [10.011307, 1.094339, 16.420312], [10.053423, 4.217055, 17.269949], [8.391917, 2.201865, 18.372617], [6.735166, 0.070981, 19.390777], [10.071631, 3.204437, 1.117891], [8.405988, 1.168874, 2.173729], [8.434662, 4.230057, 3.070088], [9.982522, 2.238083, 4.424633], [7.737611, 0.393773, 14.023957], [0.703301, 3.635261, 12.765529], [8.968492, 1.517105, 11.808692], [8.993777, 4.641062, 10.716892], [7.302752, 2.540044, 9.734466], [8.87216, 0.345605, 8.818539], [8.997448, 3.672925, 7.522359], [7.428111, 1.518025, 6.730289], [0.319698, 5.109831, 5.275253], [0.187149, 8.376518, 15.117085], [1.700684, 6.363373, 16.360853], [1.7792, 9.440946, 17.266646], [0.150925, 7.42816, 18.385423], [8.418606, 5.289348, 19.394505], [1.796451, 8.445711, 1.084768], [10.080395, 6.3573, 2.174595], [0.145501, 9.58029, 3.043895], [1.342784, 7.684225, 4.40711], [9.127067, 5.706428, 13.960391], [2.310632, 8.813077, 12.772711], [0.754533, 6.673891, 11.809588], [0.73619, 9.848733, 10.736815], [8.970981, 7.75, 9.719864], [0.747024, 5.592637, 8.583548], [0.748023, 8.878402, 7.548347], [8.975337, 6.864948, 6.772151], [2.080627, 10.419491, 5.442795]]}}, {"cell": "clean Σ5(210) tilt boundary", "k_mesh": [3, 5, 2], "energy_eV": -835308.8032134116, "stress_GPa": [[0.7953, 0.0157, -0.1755], [0.0157, 1.0416, 0.3076], [-0.1755, 0.3076, 0.9779]], "total_site_moment_bohr_magnetons": 0.0, "start_made_by": "relaxation in the learned potential PET-OMat", "start_angstrom": {"symbols": ["Ta", "Ta", "Ta", "Ta", "Ta", "Ta", "Ta", "Ta", "Ta", "Ta", "Ta", "Ta", "Ta", "Ta", "Ta", "Ta", "Ta", "Ta", "Ta", "Ta", "Ta", "Ta", "Ta", "Ta", "Ta", "Ta", "Ta", "Ta", "Ta", "Ta", "Ta", "Ta", "Ta", "Ta", "Ta", "Ta", "Ta", "Ta", "Ta", "Ta", "Ta", "Ta", "Ta", "Ta", "Ta", "Ta", "Ta", "Ta", "Ta", "Ta", "Ta", "Ta", "Ta", "Ta", "Ta", "Ta", "Ta", "Ta", "Ta", "Ta", "Ta", "Ta", "Ta", "Ta", "Ta", "Ta", "Ta", "Ta", "Ta", "Ta", "Ta", "Ta", "Ta", "Ta", "Ta", "Ta", "Ta", "Ta", "Ta", "Ta", "Ta", "Ta", "Ta", "Ta"], "cell": [[9.9156, 0.0, 0.0], [0.0, 7.390652, -0.0], [-0.110173, -1.354953, 21.16825]], "positions": [[2.331821, 5.720113, 16.46456], [0.707757, 3.437848, 17.27122], [2.367544, 1.198331, 17.72173], [0.707716, -0.966713, 18.577754], [2.358245, 4.180233, 19.387665], [0.709623, 1.94522, 20.054784], [2.362654, -0.242961, 20.779695], [0.817582, 6.259807, 0.418793], [2.470614, 4.071626, 1.143704], [0.821991, 1.836613, 1.810823], [2.47252, 6.983559, 2.620734], [0.812692, 4.818515, 3.476759], [2.47248, 2.578999, 3.927269], [0.848415, 0.296733, 4.733928], [2.388651, 2.924441, 15.149951], [0.732901, 0.554519, 15.19056], [2.448808, 5.698879, 13.828199], [0.764346, 3.420771, 13.027837], [2.407358, 1.151519, 12.613244], [0.765947, 6.351472, 11.695096], [2.420421, 4.150055, 10.894097], [0.759815, 1.866792, 10.304392], [2.41429, -0.334626, 9.503392], [0.772878, 4.865328, 8.585244], [2.41589, 2.596075, 8.170651], [0.731429, 0.317967, 7.370289], [2.447335, 5.462327, 6.007928], [0.791585, 3.092405, 6.048538], [5.637021, 5.720113, 16.46456], [4.012957, 3.437848, 17.27122], [5.672744, 1.198331, 17.72173], [4.012916, -0.966713, 18.577754], [5.663445, 4.180233, 19.387665], [4.014823, 1.94522, 20.054784], [5.667854, -0.242961, 20.779695], [4.122782, 6.259807, 0.418793], [5.775814, 4.071626, 1.143704], [4.127191, 1.836613, 1.810823], [5.77772, 6.983559, 2.620734], [4.117892, 4.818515, 3.476759], [5.77768, 2.578999, 3.927269], [4.153615, 0.296733, 4.733928], [5.693851, 2.924441, 15.149951], [4.038101, 0.554519, 15.19056], [5.754008, 5.698879, 13.828199], [4.069546, 3.420771, 13.027837], [5.712558, 1.151519, 12.613244], [4.071147, 6.351472, 11.695096], [5.725621, 4.150055, 10.894097], [4.065015, 1.866792, 10.304392], [5.71949, -0.334626, 9.503392], [4.078078, 4.865328, 8.585244], [5.72109, 2.596075, 8.170651], [4.036629, 0.317967, 7.370289], [5.752535, 5.462327, 6.007928], [4.096785, 3.092405, 6.048538], [8.942221, 5.720113, 16.46456], [7.318157, 3.437848, 17.27122], [8.977944, 1.198331, 17.72173], [7.318116, -0.966713, 18.577754], [8.968645, 4.180233, 19.387665], [7.320023, 1.94522, 20.054784], [8.973054, -0.242961, 20.779695], [7.427982, 6.259807, 0.418793], [9.081014, 4.071626, 1.143704], [7.432391, 1.836613, 1.810823], [9.08292, 6.983559, 2.620734], [7.423092, 4.818515, 3.476759], [9.08288, 2.578999, 3.927269], [7.458815, 0.296733, 4.733928], [8.999051, 2.924441, 15.149951], [7.343301, 0.554519, 15.19056], [9.059208, 5.698879, 13.828199], [7.374746, 3.420771, 13.027837], [9.017758, 1.151519, 12.613244], [7.376347, 6.351472, 11.695096], [9.030821, 4.150055, 10.894097], [7.370215, 1.866792, 10.304392], [9.02469, -0.334626, 9.503392], [7.383278, 4.865328, 8.585244], [9.02629, 2.596075, 8.170651], [7.341829, 0.317967, 7.370289], [9.057735, 5.462327, 6.007928], [7.401985, 3.092405, 6.048538]]}, "relaxed_by_dft_angstrom": {"symbols": ["Ta", "Ta", "Ta", "Ta", "Ta", "Ta", "Ta", "Ta", "Ta", "Ta", "Ta", "Ta", "Ta", "Ta", "Ta", "Ta", "Ta", "Ta", "Ta", "Ta", "Ta", "Ta", "Ta", "Ta", "Ta", "Ta", "Ta", "Ta", "Ta", "Ta", "Ta", "Ta", "Ta", "Ta", "Ta", "Ta", "Ta", "Ta", "Ta", "Ta", "Ta", "Ta", "Ta", "Ta", "Ta", "Ta", "Ta", "Ta", "Ta", "Ta", "Ta", "Ta", "Ta", "Ta", "Ta", "Ta", "Ta", "Ta", "Ta", "Ta", "Ta", "Ta", "Ta", "Ta", "Ta", "Ta", "Ta", "Ta", "Ta", "Ta", "Ta", "Ta", "Ta", "Ta", "Ta", "Ta", "Ta", "Ta", "Ta", "Ta", "Ta", "Ta", "Ta", "Ta"], "cell": [[9.9156, 0.0, 0.0], [0.0, 7.390652, 0.0], [-0.110173, -1.354953, 21.16825]], "positions": [[2.364726, 5.75536, 16.463257], [0.719216, 3.47511, 17.212908], [2.372584, 1.212873, 17.732911], [0.716067, -0.950375, 18.573926], [2.365039, 4.183487, 19.363281], [0.711628, 1.952813, 20.061091], [2.363083, -0.239271, 20.784407], [0.817154, 6.256117, 0.414081], [2.468608, 4.064034, 1.137398], [0.815198, 1.833359, 1.835207], [2.464169, 6.967221, 2.624562], [0.807653, 4.803973, 3.465577], [2.461021, 2.541736, 3.985581], [0.815511, 0.261486, 4.735232], [2.391079, 2.833322, 15.153283], [0.73687, 0.506057, 15.173899], [2.424393, 5.732761, 13.83112], [0.758031, 3.450797, 13.090516], [2.407962, 1.176406, 12.5863], [0.762352, 6.370511, 11.702015], [2.417459, 4.134384, 10.928939], [0.762777, 1.882463, 10.269549], [2.417885, -0.353665, 9.496474], [0.772275, 4.84044, 8.612188], [2.422205, 2.56605, 8.107973], [0.755844, 0.284086, 7.367368], [2.443366, 5.51079, 6.024589], [0.789157, 3.183525, 6.045205], [5.669926, 5.75536, 16.463257], [4.024416, 3.47511, 17.212908], [5.677784, 1.212873, 17.732911], [4.021267, -0.950375, 18.573926], [5.670239, 4.183487, 19.363281], [4.016828, 1.952813, 20.061091], [5.668283, -0.239271, 20.784407], [4.122354, 6.256117, 0.414081], [5.773808, 4.064034, 1.137398], [4.120398, 1.833359, 1.835207], [5.769369, 6.967221, 2.624562], [4.112853, 4.803973, 3.465577], [5.766221, 2.541736, 3.985581], [4.120711, 0.261486, 4.735232], [5.696279, 2.833322, 15.153283], [4.04207, 0.506057, 15.173899], [5.729593, 5.732761, 13.83112], [4.063231, 3.450797, 13.090516], [5.713162, 1.176406, 12.5863], [4.067552, 6.370511, 11.702015], [5.722659, 4.134384, 10.928939], [4.067977, 1.882463, 10.269549], [5.723085, -0.353665, 9.496474], [4.077475, 4.84044, 8.612188], [5.727405, 2.56605, 8.107973], [4.061044, 0.284086, 7.367368], [5.748566, 5.51079, 6.024589], [4.094357, 3.183525, 6.045205], [8.975126, 5.75536, 16.463257], [7.329616, 3.47511, 17.212908], [8.982984, 1.212873, 17.732911], [7.326467, -0.950375, 18.573926], [8.975439, 4.183487, 19.363281], [7.322028, 1.952813, 20.061091], [8.973483, -0.239271, 20.784407], [7.427554, 6.256117, 0.414081], [9.079008, 4.064034, 1.137398], [7.425598, 1.833359, 1.835207], [9.074569, 6.967221, 2.624562], [7.418053, 4.803973, 3.465577], [9.071421, 2.541736, 3.985581], [7.425911, 0.261486, 4.735232], [9.001479, 2.833322, 15.153283], [7.34727, 0.506057, 15.173899], [9.034793, 5.732761, 13.83112], [7.368431, 3.450797, 13.090516], [9.018362, 1.176406, 12.5863], [7.372752, 6.370511, 11.702015], [9.027859, 4.134384, 10.928939], [7.373177, 1.882463, 10.269549], [9.028285, -0.353665, 9.496474], [7.382675, 4.84044, 8.612188], [9.032605, 2.56605, 8.107973], [7.366244, 0.284086, 7.367368], [9.053766, 5.51079, 6.024589], [7.399557, 3.183525, 6.045205]]}}, {"cell": "Σ5(210) tilt boundary with one Ge", "site": "interstitial, 10 neighbours at 2.56–3.16 Å and the next at 4.09", "energy_from_the_grain_eV": -1.025, "k_mesh": [3, 5, 2], "energy_eV": -839613.0315653633, "stress_GPa": [[-1.4538, -0.0009, -0.2142], [-0.0009, 0.126, -0.4102], [-0.2142, -0.4102, -1.6244]], "total_site_moment_bohr_magnetons": 0.0, "start_made_by": "relaxation in the learned potential PET-OMat", "start_angstrom": {"symbols": ["Ta", "Ta", "Ta", "Ta", "Ta", "Ta", "Ta", "Ta", "Ta", "Ta", "Ta", "Ta", "Ta", "Ta", "Ta", "Ta", "Ta", "Ta", "Ta", "Ta", "Ta", "Ta", "Ta", "Ta", "Ta", "Ta", "Ta", "Ta", "Ta", "Ta", "Ta", "Ta", "Ta", "Ta", "Ta", "Ta", "Ta", "Ta", "Ta", "Ta", "Ta", "Ta", "Ta", "Ta", "Ta", "Ta", "Ta", "Ta", "Ta", "Ta", "Ta", "Ta", "Ta", "Ta", "Ta", "Ta", "Ta", "Ta", "Ta", "Ta", "Ta", "Ta", "Ta", "Ta", "Ta", "Ta", "Ta", "Ta", "Ta", "Ta", "Ta", "Ta", "Ta", "Ta", "Ta", "Ta", "Ta", "Ta", "Ta", "Ta", "Ta", "Ta", "Ta", "Ta", "Ge"], "cell": [[9.9156, 0.0, 0.0], [0.0, 7.390652, 0.0], [-0.110173, -1.354953, 21.16825]], "positions": [[2.542183, 5.9119, 16.592062], [0.74112, 3.626954, 17.229178], [2.376271, 1.328682, 17.751156], [0.733332, -0.827586, 18.640711], [2.38412, 4.298204, 19.383881], [0.723257, 2.060936, 20.071115], [2.366765, -0.134065, 20.81682], [0.825144, 6.344199, 0.425662], [2.473016, 4.148708, 1.147419], [0.816249, 1.91171, 1.840781], [2.461092, 7.031665, 2.614651], [0.808095, 4.859498, 3.462833], [2.453889, 2.58938, 3.974471], [0.801332, 0.295562, 4.717943], [2.385868, 2.880863, 15.127683], [0.738888, 0.538591, 15.155578], [2.933731, 5.830756, 13.797691], [0.739945, 3.413965, 12.963461], [2.420305, 1.073283, 12.577445], [0.748131, 6.280927, 11.818452], [2.402979, 4.055702, 10.858581], [0.756846, 1.785224, 10.264641], [2.375517, -0.43373, 9.430976], [0.763385, 4.770051, 8.579382], [2.414409, 2.504215, 8.076828], [0.773641, 0.260006, 7.336178], [2.430524, 5.525523, 6.030128], [0.78852, 3.190168, 6.026389], [5.720597, 5.895012, 16.421741], [4.049889, 3.603788, 17.212719], [5.690151, 1.364483, 17.781649], [4.084185, -0.811946, 18.665137], [5.687876, 4.282105, 19.385739], [4.021415, 2.071988, 20.081857], [5.677533, -0.132063, 20.823266], [4.128873, 6.340183, 0.422472], [5.779943, 4.148704, 1.153249], [4.11986, 1.912741, 1.845497], [5.769648, 7.031829, 2.612078], [4.111486, 4.859189, 3.463097], [5.761079, 2.595012, 3.977887], [4.107551, 0.296651, 4.69962], [5.695526, 3.018629, 15.123804], [4.089983, 0.644153, 15.33827], [5.679585, 5.688824, 13.666567], [4.063408, 3.328636, 13.003333], [5.707184, 1.029687, 12.603595], [4.087592, 6.276299, 11.447092], [5.708156, 3.996058, 10.808777], [4.056757, 1.777805, 10.22372], [5.71834, -0.434677, 9.322523], [4.052482, 4.776816, 8.554784], [5.727147, 2.507029, 8.044699], [4.056608, 0.272184, 7.299251], [5.743708, 5.533515, 6.032674], [4.07892, 3.208341, 6.020436], [8.902345, 5.908533, 16.585529], [7.349149, 3.601204, 17.211661], [9.004751, 1.327844, 17.750438], [7.300965, -0.812591, 18.660712], [8.990615, 4.298298, 19.38327], [7.340219, 2.072081, 20.081161], [8.98664, -0.134266, 20.815557], [7.437107, 6.340271, 0.42197], [9.086764, 4.148711, 1.147282], [7.42901, 1.913102, 1.845401], [9.077356, 7.031799, 2.614404], [7.41895, 4.859476, 3.46285], [9.069723, 2.592918, 3.974726], [7.415086, 0.297827, 4.700207], [9.01157, 2.879781, 15.126176], [7.306784, 0.644387, 15.338399], [8.425212, 5.836732, 13.790722], [7.330775, 3.330365, 13.004657], [8.991458, 1.075408, 12.574624], [7.32331, 6.277196, 11.443145], [9.012222, 4.05606, 10.85742], [7.373546, 1.778143, 10.221377], [9.0639, -0.433965, 9.431095], [7.390953, 4.776557, 8.55457], [9.039035, 2.503617, 8.073557], [7.406569, 0.269826, 7.300103], [9.057982, 5.523235, 6.0278], [7.406668, 3.209031, 6.020103], [0.739829, -2.293652, 14.894087]]}, "relaxed_by_dft_angstrom": {"symbols": ["Ta", "Ta", "Ta", "Ta", "Ta", "Ta", "Ta", "Ta", "Ta", "Ta", "Ta", "Ta", "Ta", "Ta", "Ta", "Ta", "Ta", "Ta", "Ta", "Ta", "Ta", "Ta", "Ta", "Ta", "Ta", "Ta", "Ta", "Ta", "Ta", "Ta", "Ta", "Ta", "Ta", "Ta", "Ta", "Ta", "Ta", "Ta", "Ta", "Ta", "Ta", "Ta", "Ta", "Ta", "Ta", "Ta", "Ta", "Ta", "Ta", "Ta", "Ta", "Ta", "Ta", "Ta", "Ta", "Ta", "Ta", "Ta", "Ta", "Ta", "Ta", "Ta", "Ta", "Ta", "Ta", "Ta", "Ta", "Ta", "Ta", "Ta", "Ta", "Ta", "Ta", "Ta", "Ta", "Ta", "Ta", "Ta", "Ta", "Ta", "Ta", "Ta", "Ta", "Ta", "Ge"], "cell": [[9.9156, 0.0, 0.0], [0.0, 7.390652, 0.0], [-0.110173, -1.354953, 21.16825]], "positions": [[2.452836, 5.916052, 16.5953], [0.725428, 3.617194, 17.271169], [2.381668, 1.365286, 17.766735], [0.717953, -0.797009, 18.659861], [2.378994, 4.333612, 19.394051], [0.715251, 2.094313, 20.072853], [2.367321, -0.105052, 20.821688], [0.820778, 6.38393, 0.431592], [2.473457, 4.190979, 1.14196], [0.81879, 1.95216, 1.831844], [2.461614, 7.082763, 2.628839], [0.810065, 4.911126, 3.45701], [2.461848, 2.650923, 3.945853], [0.821788, 0.361202, 4.760501], [2.363173, 2.970964, 15.097989], [0.734448, 0.554019, 15.253066], [3.010231, 5.751953, 13.820314], [0.749181, 3.344832, 12.884195], [2.437296, 1.010157, 12.587748], [0.75978, 6.211827, 11.885557], [2.428714, 3.992292, 10.841585], [0.761199, 1.721199, 10.261888], [2.380278, -0.490826, 9.458141], [0.770336, 4.698631, 8.56834], [2.414035, 2.435982, 8.047991], [0.763543, 0.17206, 7.381643], [2.43373, 5.506647, 5.993421], [0.790828, 3.16925, 6.010397], [5.681007, 5.916706, 16.442185], [4.036576, 3.622718, 17.22431], [5.68334, 1.40413, 17.785228], [4.065263, -0.781055, 18.647374], [5.67662, 4.3308, 19.379959], [4.017753, 2.104067, 20.079904], [5.673591, -0.099589, 20.813015], [4.129235, 6.388483, 0.424454], [5.778113, 4.193053, 1.149624], [4.12428, 1.950154, 1.831389], [5.772555, 7.084606, 2.620721], [4.117547, 4.912724, 3.459872], [5.768201, 2.653156, 3.951888], [4.12403, 0.365991, 4.728225], [5.69071, 3.069448, 15.105708], [4.074945, 0.708414, 15.391802], [5.716453, 5.664652, 13.699583], [4.083233, 3.256522, 12.958609], [5.710899, 0.968589, 12.637907], [4.110795, 6.217644, 11.447507], [5.715931, 3.934243, 10.793087], [4.062544, 1.717676, 10.207886], [5.721328, -0.491636, 9.328605], [4.06262, 4.715739, 8.555791], [5.72806, 2.441067, 8.014829], [4.046339, 0.206195, 7.322888], [5.74716, 5.516674, 6.010393], [4.080784, 3.190223, 6.003827], [8.916674, 5.910658, 16.572814], [7.329888, 3.622389, 17.220945], [8.979883, 1.36493, 17.763672], [7.29547, -0.783137, 18.638771], [8.972245, 4.333891, 19.39207], [7.332042, 2.104212, 20.078062], [8.976019, -0.106482, 20.818978], [7.429287, 6.38814, 0.422955], [9.082094, 4.190718, 1.142102], [7.429378, 1.949878, 1.831107], [9.082918, 7.082561, 2.627426], [7.418026, 4.912747, 3.460186], [9.075105, 2.650474, 3.945997], [7.433593, 0.36488, 4.727233], [9.025854, 2.979742, 15.095315], [7.309742, 0.709178, 15.387574], [8.422987, 5.761564, 13.792508], [7.328346, 3.257079, 12.95953], [8.983411, 1.013812, 12.583511], [7.316028, 6.219882, 11.438079], [9.003225, 3.993507, 10.840121], [7.376197, 1.718116, 10.2046], [9.066469, -0.490939, 9.456456], [7.391768, 4.716068, 8.555407], [9.042114, 2.436082, 8.046365], [7.3963, 0.206924, 7.322707], [9.061691, 5.505836, 5.996871], [7.414844, 3.190449, 6.003063], [0.746457, -2.290827, 14.848102]]}}, {"cell": "Σ5(210) tilt boundary with one Ge", "site": "in place of one Ta, 0.2 Å from site 2, 12 neighbours at 2.70–3.51 Å and the next at 4.39", "energy_from_the_grain_eV": -0.956, "k_mesh": [3, 5, 2], "energy_eV": -829668.776319728, "stress_GPa": [[1.1185, 0.0035, -0.2011], [0.0035, 1.32, 0.1499], [-0.2011, 0.1499, 1.7385]], "total_site_moment_bohr_magnetons": 0.0, "start_made_by": "relaxation in the learned potential PET-OMat", "start_angstrom": {"symbols": ["Ta", "Ta", "Ta", "Ta", "Ta", "Ta", "Ta", "Ta", "Ta", "Ta", "Ta", "Ta", "Ta", "Ta", "Ta", "Ta", "Ta", "Ta", "Ta", "Ta", "Ta", "Ta", "Ta", "Ta", "Ta", "Ta", "Ta", "Ge", "Ta", "Ta", "Ta", "Ta", "Ta", "Ta", "Ta", "Ta", "Ta", "Ta", "Ta", "Ta", "Ta", "Ta", "Ta", "Ta", "Ta", "Ta", "Ta", "Ta", "Ta", "Ta", "Ta", "Ta", "Ta", "Ta", "Ta", "Ta", "Ta", "Ta", "Ta", "Ta", "Ta", "Ta", "Ta", "Ta", "Ta", "Ta", "Ta", "Ta", "Ta", "Ta", "Ta", "Ta", "Ta", "Ta", "Ta", "Ta", "Ta", "Ta", "Ta", "Ta", "Ta", "Ta", "Ta", "Ta"], "cell": [[9.9156, 0.0, 0.0], [0.0, 7.390652, 0.0], [-0.110173, -1.354953, 21.16825]], "positions": [[2.345675, 5.755397, 16.464069], [0.712896, 3.470222, 17.221504], [2.366292, 1.205688, 17.742961], [0.706756, -0.960782, 18.594466], [2.353945, 4.173471, 19.377099], [0.701452, 1.942485, 20.086969], [2.34944, -0.248884, 20.808001], [0.805004, 6.242429, 0.43085], [2.450147, 4.04197, 1.178202], [0.798604, 1.830115, 1.903418], [2.444243, 6.94768, 2.646744], [0.797152, 4.782152, 3.498808], [2.430776, 2.524724, 4.088915], [0.776009, 0.222038, 4.713339], [2.393102, 2.842743, 15.153553], [0.742645, 0.512057, 15.166575], [2.453088, 5.735547, 13.824663], [0.77645, 3.445583, 13.075153], [2.417913, 1.170606, 12.572561], [0.781753, 6.360717, 11.671341], [2.433459, 4.109557, 10.9077], [0.785935, 1.87698, 10.209339], [2.427621, -0.370867, 9.445426], [0.787342, 4.830237, 8.608952], [2.438009, 2.573931, 8.032017], [0.80794, 0.31612, 7.320799], [2.480996, 5.612809, 6.079344], [0.792116, 3.449697, 6.059393], [5.651474, 5.752033, 16.464245], [4.016991, 3.468267, 17.220013], [5.673019, 1.20579, 17.741455], [4.012424, -0.959486, 18.587568], [5.659658, 4.171326, 19.377135], [4.002365, 1.94144, 20.078685], [5.65659, -0.24748, 20.804599], [4.104978, 6.241888, 0.430277], [5.761285, 4.052354, 1.15256], [4.093386, 1.822332, 1.855008], [5.752849, 6.947637, 2.628662], [4.076913, 4.781947, 3.481981], [5.749954, 2.529663, 3.96974], [4.080599, 0.282727, 4.732936], [5.703316, 2.835089, 15.157611], [4.045799, 0.508735, 15.176545], [5.7617, 5.731407, 13.827066], [4.079042, 3.444022, 13.086864], [5.72877, 1.1666, 12.582572], [4.08096, 6.35778, 11.683973], [5.742621, 4.118174, 10.934051], [4.081023, 1.861318, 10.267942], [5.745859, -0.371639, 9.4891], [4.071546, 4.826602, 8.624799], [5.752722, 2.564376, 8.143531], [4.111395, 0.324691, 7.366871], [5.750306, 5.578047, 6.054168], [4.177523, 3.233766, 6.057643], [8.959269, 5.753382, 16.463356], [7.324605, 3.46863, 17.220698], [8.979974, 1.205357, 17.743217], [7.316717, -0.959402, 18.586964], [8.965647, 4.173446, 19.377224], [7.316303, 1.941281, 20.078485], [8.963915, -0.248757, 20.807779], [7.42034, 6.242105, 0.43045], [9.072623, 4.042209, 1.177861], [7.419704, 1.822488, 1.854302], [9.061869, 6.948067, 2.646041], [7.4327, 4.782145, 3.480913], [9.068729, 2.5249, 4.087304], [7.386378, 0.28402, 4.731534], [9.010625, 2.841182, 15.153899], [7.353542, 0.506711, 15.178415], [9.069896, 5.734188, 13.824291], [7.390473, 3.443662, 13.085327], [9.039721, 1.169482, 12.57276], [7.398457, 6.357515, 11.683668], [9.052405, 4.10976, 10.906664], [7.406583, 1.860965, 10.267717], [9.064385, -0.371358, 9.444067], [7.41941, 4.827122, 8.623583], [9.065941, 2.572502, 8.031763], [7.415362, 0.323206, 7.365312], [9.018241, 5.618165, 6.080209], [7.323757, 3.236417, 6.05484]]}, "relaxed_by_dft_angstrom": {"symbols": ["Ta", "Ta", "Ta", "Ta", "Ta", "Ta", "Ta", "Ta", "Ta", "Ta", "Ta", "Ta", "Ta", "Ta", "Ta", "Ta", "Ta", "Ta", "Ta", "Ta", "Ta", "Ta", "Ta", "Ta", "Ta", "Ta", "Ta", "Ge", "Ta", "Ta", "Ta", "Ta", "Ta", "Ta", "Ta", "Ta", "Ta", "Ta", "Ta", "Ta", "Ta", "Ta", "Ta", "Ta", "Ta", "Ta", "Ta", "Ta", "Ta", "Ta", "Ta", "Ta", "Ta", "Ta", "Ta", "Ta", "Ta", "Ta", "Ta", "Ta", "Ta", "Ta", "Ta", "Ta", "Ta", "Ta", "Ta", "Ta", "Ta", "Ta", "Ta", "Ta", "Ta", "Ta", "Ta", "Ta", "Ta", "Ta", "Ta", "Ta", "Ta", "Ta", "Ta", "Ta"], "cell": [[9.9156, 0.0, 0.0], [0.0, 7.390652, 0.0], [-0.110173, -1.354953, 21.16825]], "positions": [[2.363051, 5.754394, 16.467477], [0.720079, 3.469369, 17.216583], [2.370475, 1.202947, 17.739746], [0.71522, -0.965097, 18.592674], [2.359825, 4.170115, 19.374641], [0.709994, 1.94301, 20.083499], [2.359333, -0.25185, 20.803801], [0.815346, 6.24396, 0.41729], [2.459375, 4.036335, 1.175684], [0.812384, 1.817373, 1.88911], [2.474248, 6.952492, 2.624986], [0.805118, 4.775119, 3.4921], [2.439617, 2.534391, 4.057036], [0.812887, 0.159356, 4.684214], [2.392812, 2.836604, 15.153538], [0.741756, 0.505229, 15.13236], [2.425194, 5.725535, 13.827725], [0.763141, 3.441347, 13.076735], [2.413989, 1.173869, 12.571404], [0.768377, 6.378994, 11.69377], [2.418962, 4.125541, 10.913247], [0.771817, 1.879547, 10.225061], [2.416728, -0.346077, 9.469671], [0.779636, 4.855725, 8.610626], [2.420056, 2.606095, 8.079259], [0.769954, 0.328295, 7.316813], [2.454349, 5.558915, 6.06797], [0.792196, 3.379268, 6.069084], [5.668314, 5.743809, 16.474736], [4.024359, 3.463591, 17.222148], [5.678367, 1.202148, 17.739131], [4.019006, -0.96177, 18.587229], [5.668562, 4.169258, 19.375221], [4.008987, 1.942022, 20.079851], [5.66689, -0.249477, 20.803764], [4.11438, 6.239934, 0.428993], [5.771441, 4.054229, 1.155081], [4.126641, 1.817011, 1.84908], [5.76765, 6.944621, 2.631267], [4.097439, 4.774333, 3.478042], [5.762262, 2.528042, 3.993275], [4.102009, 0.295573, 4.741912], [5.700173, 2.826137, 15.160063], [4.044804, 0.505242, 15.167554], [5.732984, 5.731015, 13.836348], [4.066679, 3.443172, 13.088042], [5.720008, 1.172035, 12.578457], [4.069348, 6.365108, 11.693276], [5.728978, 4.135973, 10.937707], [4.086086, 1.874947, 10.271232], [5.731237, -0.357373, 9.495511], [4.074124, 4.839061, 8.628801], [5.737124, 2.578015, 8.124757], [4.061572, 0.353475, 7.365964], [5.749843, 5.559555, 6.049276], [4.135557, 3.229932, 6.059553], [8.973724, 5.752777, 16.466985], [7.330988, 3.463645, 17.222987], [8.985952, 1.202548, 17.739563], [7.327446, -0.961895, 18.58723], [8.978161, 4.170033, 19.37516], [7.326675, 1.942023, 20.080001], [8.974235, -0.252037, 20.803963], [7.431565, 6.240123, 0.429], [9.083031, 4.036653, 1.176049], [7.414756, 1.817486, 1.849289], [9.059955, 6.953222, 2.625518], [7.430265, 4.77342, 3.478067], [9.088516, 2.534833, 4.056263], [7.435339, 0.300556, 4.742714], [9.005936, 2.837074, 15.153515], [7.353188, 0.505357, 15.169153], [9.037223, 5.725171, 13.826636], [7.375649, 3.442579, 13.08638], [9.026495, 1.173548, 12.571016], [7.382761, 6.364944, 11.692206], [9.040479, 4.125809, 10.912629], [7.372591, 1.87527, 10.270662], [9.04684, -0.346945, 9.46888], [7.397538, 4.840007, 8.628013], [9.051789, 2.607198, 8.076538], [7.398475, 0.348252, 7.365966], [9.045776, 5.559628, 6.06667], [7.363307, 3.231517, 6.054974]]}}, {"cell": "Σ5(210) tilt boundary with one Ge", "site": "in place of one Ta, with the grains slid, 12 neighbours at 2.68–3.31 Å and the next at 4.20", "energy_from_the_grain_eV": -0.857, "k_mesh": [3, 5, 2], "energy_eV": -829668.6892577496, "stress_GPa": [[1.5439, 0.0066, -0.196], [0.0066, 1.4452, 0.4071], [-0.196, 0.4071, 1.0885]], "total_site_moment_bohr_magnetons": 0.0, "start_made_by": "relaxation in the learned potential PET-OMat", "start_angstrom": {"symbols": ["Ta", "Ta", "Ta", "Ta", "Ta", "Ta", "Ta", "Ta", "Ta", "Ta", "Ta", "Ta", "Ta", "Ta", "Ta", "Ta", "Ta", "Ta", "Ta", "Ta", "Ta", "Ta", "Ta", "Ta", "Ta", "Ta", "Ta", "Ta", "Ta", "Ta", "Ta", "Ta", "Ta", "Ta", "Ta", "Ta", "Ta", "Ta", "Ta", "Ta", "Ta", "Ta", "Ta", "Ta", "Ta", "Ta", "Ta", "Ta", "Ta", "Ge", "Ta", "Ta", "Ta", "Ta", "Ta", "Ta", "Ta", "Ta", "Ta", "Ta", "Ta", "Ta", "Ta", "Ta", "Ta", "Ta", "Ta", "Ta", "Ta", "Ta", "Ta", "Ta", "Ta", "Ta", "Ta", "Ta", "Ta", "Ta", "Ta", "Ta", "Ta", "Ta", "Ta", "Ta"], "cell": [[9.9156, 0.0, 0.0], [0.0, 7.390652, 0.0], [-0.110173, -1.354953, 21.16825]], "positions": [[4.165023, 5.839044, 16.091993], [0.742716, 3.091053, 17.359235], [2.378104, 0.689869, 17.512426], [0.659385, -1.522634, 18.722056], [2.346446, 3.57895, 19.519406], [0.698528, 1.346849, 20.006426], [2.339653, -0.817485, 20.852662], [0.792744, 5.681419, 0.487257], [2.448454, 3.441533, 1.15777], [0.787748, 1.264036, 1.915014], [2.442153, 6.40248, 2.68983], [0.785638, 4.211585, 3.414558], [2.421395, 1.963559, 4.150937], [0.759886, -0.275162, 4.8781], [2.430907, 3.406764, 15.279435], [0.726184, 1.15558, 14.889496], [2.402725, 6.42204, 13.921439], [0.768828, 4.218724, 13.205756], [2.354071, 1.907751, 12.63066], [0.762839, 7.118201, 11.715079], [2.46483, 4.937054, 10.876747], [0.817776, 2.67719, 10.373929], [2.476885, 0.402813, 9.624316], [0.815805, 5.556699, 8.39056], [2.649788, 3.24494, 8.349422], [-0.820003, 0.408487, 6.981576], [2.426103, 5.030427, 5.748372], [0.818253, 2.848321, 6.272257], [7.467602, 5.831927, 16.07838], [4.042728, 3.088142, 17.361717], [5.684391, 0.69245, 17.515675], [3.964244, -1.522213, 18.72906], [5.65261, 3.580287, 19.518079], [4.004171, 1.345821, 20.004323], [5.645538, -0.816894, 20.852469], [4.099078, 5.679302, 0.48651], [5.756151, 3.441782, 1.156827], [4.096962, 1.262278, 1.910699], [5.743287, 6.402745, 2.688522], [4.096404, 4.21671, 3.402199], [5.761073, 1.963138, 4.146932], [4.069706, -0.286208, 4.894613], [5.723145, 3.406194, 15.279285], [4.062068, 1.149272, 14.893053], [5.705693, 6.421905, 13.921095], [4.071863, 4.188726, 13.191741], [5.788772, 1.906275, 12.634452], [4.069253, 7.1651, 11.778526], [5.680537, 4.934983, 10.868939], [4.080872, 2.583805, 10.642153], [5.656557, 0.398385, 9.622616], [4.09305, 5.728456, 8.069277], [5.555573, 3.230242, 8.343169], [2.435554, 0.449307, 6.989886], [5.76271, 5.031277, 5.745681], [4.101359, 2.830532, 6.170022], [10.774676, 5.829438, 16.079044], [7.345859, 3.094338, 17.359023], [8.988511, 0.696347, 17.520219], [7.270373, -1.521261, 18.721818], [8.95785, 3.580729, 19.516265], [7.309409, 1.347765, 20.006376], [8.950309, -0.816354, 20.849376], [7.405419, 5.681527, 0.486931], [9.060317, 3.444223, 1.160787], [7.407285, 1.264243, 1.914083], [9.051334, 6.400819, 2.691764], [7.409, 4.211961, 3.41362], [9.052446, 1.972451, 4.177237], [7.379124, -0.275241, 4.875118], [9.034282, 3.414325, 15.294063], [7.397852, 1.15452, 14.89125], [9.011757, 6.42556, 13.915701], [7.375371, 4.219647, 13.204249], [9.03006, 1.938994, 12.515097], [7.375415, 7.115973, 11.713744], [9.033404, 4.886267, 10.894068], [7.338747, 2.672423, 10.380862], [9.027436, 0.420223, 9.596261], [7.360144, 5.558736, 8.39213], [9.042482, 3.219904, 8.293104], [5.84186, 0.442719, 6.98995], [9.05412, 5.0113, 5.795677], [7.380284, 2.848086, 6.258206]]}, "relaxed_by_dft_angstrom": {"symbols": ["Ta", "Ta", "Ta", "Ta", "Ta", "Ta", "Ta", "Ta", "Ta", "Ta", "Ta", "Ta", "Ta", "Ta", "Ta", "Ta", "Ta", "Ta", "Ta", "Ta", "Ta", "Ta", "Ta", "Ta", "Ta", "Ta", "Ta", "Ta", "Ta", "Ta", "Ta", "Ta", "Ta", "Ta", "Ta", "Ta", "Ta", "Ta", "Ta", "Ta", "Ta", "Ta", "Ta", "Ta", "Ta", "Ta", "Ta", "Ta", "Ta", "Ge", "Ta", "Ta", "Ta", "Ta", "Ta", "Ta", "Ta", "Ta", "Ta", "Ta", "Ta", "Ta", "Ta", "Ta", "Ta", "Ta", "Ta", "Ta", "Ta", "Ta", "Ta", "Ta", "Ta", "Ta", "Ta", "Ta", "Ta", "Ta", "Ta", "Ta", "Ta", "Ta", "Ta", "Ta"], "cell": [[9.9156, 0.0, 0.0], [0.0, 7.390652, 0.0], [-0.110173, -1.354953, 21.16825]], "positions": [[4.064871, 5.788587, 16.125395], [0.729195, 2.950512, 17.422201], [2.378142, 0.622814, 17.436008], [0.70484, -1.482869, 18.744934], [2.36374, 3.629982, 19.474097], [0.709245, 1.367022, 20.000241], [2.355531, -0.794989, 20.854504], [0.808305, 5.692931, 0.463327], [2.461331, 3.468901, 1.164658], [0.803942, 1.282559, 1.892294], [2.449922, 6.427098, 2.679285], [0.800883, 4.226489, 3.414576], [2.432592, 1.999041, 4.110439], [0.794634, -0.250274, 4.883716], [2.401595, 3.49805, 15.332121], [0.71899, 1.212815, 14.872286], [2.402312, 6.40302, 13.960386], [0.757327, 4.176765, 13.177508], [2.333436, 1.89047, 12.639255], [0.759255, 7.080498, 11.728028], [2.477526, 4.934345, 10.877899], [0.789055, 2.63342, 10.341739], [2.488979, 0.393704, 9.640457], [0.823192, 5.623286, 8.327518], [2.650685, 3.322221, 8.448292], [-0.8574, 0.426558, 6.989156], [2.442932, 4.972553, 5.708615], [0.825691, 2.725559, 6.307981], [7.373186, 5.787085, 16.104028], [4.034567, 2.953671, 17.41629], [5.687241, 0.62394, 17.43758], [4.006899, -1.483086, 18.757285], [5.663342, 3.628951, 19.475031], [4.013942, 1.367598, 20.001877], [5.664242, -0.794757, 20.854101], [4.115237, 5.69492, 0.466524], [5.767534, 3.469332, 1.165], [4.113131, 1.277542, 1.89958], [5.769084, 6.427189, 2.679136], [4.107817, 4.228495, 3.403973], [5.78023, 1.999383, 4.109793], [4.103738, -0.252731, 4.886852], [5.709877, 3.499909, 15.330751], [4.054702, 1.205642, 14.893182], [5.716939, 6.402652, 13.958242], [4.063727, 4.141217, 13.186521], [5.795208, 1.890818, 12.639209], [4.066032, 7.139303, 11.797074], [5.661456, 4.933552, 10.876032], [4.067797, 2.541132, 10.689684], [5.640899, 0.398509, 9.640071], [4.089595, 5.770349, 8.009848], [5.525433, 3.314295, 8.446734], [2.408678, 0.451967, 7.003219], [5.757227, 4.97236, 5.709811], [4.101348, 2.737154, 6.221688], [10.674766, 5.782703, 16.105889], [7.338468, 2.9542, 17.42247], [8.98989, 0.623143, 17.436365], [7.306048, -1.484496, 18.743334], [8.971809, 3.635838, 19.478815], [7.319466, 1.367258, 19.999941], [8.966956, -0.79513, 20.849008], [7.422708, 5.693655, 0.463804], [9.072046, 3.467549, 1.166685], [7.422957, 1.282534, 1.89229], [9.067082, 6.417228, 2.687324], [7.415158, 4.225629, 3.414488], [9.065669, 2.008127, 4.131643], [7.411338, -0.250082, 4.883415], [9.013438, 3.495602, 15.346236], [7.389946, 1.212243, 14.873255], [9.017522, 6.391562, 13.943011], [7.369209, 4.176952, 13.174365], [9.022112, 1.923631, 12.491574], [7.373326, 7.080264, 11.725336], [9.028901, 4.890934, 10.867915], [7.358571, 2.634627, 10.34266], [9.027515, 0.400948, 9.597458], [7.348705, 5.621354, 8.330681], [9.044753, 3.352904, 8.313796], [5.798272, 0.445137, 7.005396], [9.057662, 4.948377, 5.750069], [7.374792, 2.723325, 6.305385]]}}], "run_times": ["r²SCAN equation of state in the DFT code (1 atoms): 13 s on 16 vCPUs (Intel Xeon).", "vibrations with the learned potential PET-OMat (128 atoms): 99 s on 16 vCPUs (AMD EPYC).", "search for sites, and vibrations, with the learned potential PET-OMat, 4 runs (80 to 128 atoms): 91 to 181 s each on 16 vCPUs (AMD EPYC).", "r²SCAN relaxation, 11 runs (80 to 128 atoms): 41 to 1,345 s each on 16 vCPUs (AMD EPYC, Intel Xeon).", "search for the boundary's structure with the learned potential PET-OMat, 3 runs (80 to 108 atoms): 35 to 61 s each on 16 vCPUs (AMD EPYC)."]}